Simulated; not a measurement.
{"material": "Ti in Cu at 900 K", "family": "solutes at the grain boundaries of a chip's metals", "design": {"metal": "Cu", "solute": "Ti", "kelvin": 900}, "subject": "A solute's segregation to high-angle grain boundaries of a metal", "method": "The DFT code: r²SCAN with PAW at 420 eV and Gaussian smearing of 0.2 eV, extrapolated to none, with spin where the host is Ni, and a starting spin on solutes that may keep one. One solute lies in a cube of 108 atoms, or at one of three high-angle boundaries in a periodic bicrystal of 88 to 100. The learned potential PET-OMat (or PET-MAD, for O and F in Ni) picks up to four sites at each, and DFT relaxes them. The boundaries' widths, the harmonic vibrations and the thermal expansion come from such a potential. White and Coghlan's isotherm combines the sites. Each energy is corrected, from DFT's stress, for the strain that the cell would release if the grain could swell or the boundary widen. The boundary's stiffness is the potential's.", "check_against_measurements": {"summary": "Fourteen pairs, eleven in Cu or Ni and one each in Al, Pt and Nb, were compared with tracer diffusion, Auger spectra, microanalysis and boundary energies (among them Divinski and co-workers' on Ag, Bi, Ge and Ni in Cu), whose methods can differ by 0.3 eV, and by 0.9 for Fe in Cu. The change between two solutes, which was tested only in Cu and Ni, was 0.28 eV off, against 0.46 for predicting no change (in Cu alone, 0.27 against 0.34), with 17 of 18 large changes in the right direction, and our values were on average 0.2 eV too strong, and up to 0.5, or 0.7 for Co in Nb, a metal that isn't offered because one of our boundaries in it is unsound. The measured values were about 0.6 of ours, so the error grows with the strength, and none stronger than −1.1 eV was checked outside Fe. In Fe, which isn't offered, ten pairs did worse than predicting no change (0.55 against 0.35). Six more pairs, whose measurements are probably only bounds, came out 0.2 to 0.7 eV stronger than those, and nothing checks a solute in Ag, the deepest site or the added volume. The clean boundaries' energies, which the reports print, failed a check against hot metals (0.92 J/m² in Cu, against 0.63).", "properties": {"free energy of segregation to the boundaries": {"bar": "missed, with an error in a change of 0.28 eV on the fourteen pairs that we picked after seeing the measurements and before calculating, which is just at the bar and beats the 0.46 of predicting no change, and of 0.47 eV, with 12 of 18 large changes in the right direction, under the rules as first written, where predicting no change gives 0.39", "least_change_taken_as_resolved": "0.55 eV"}}, "failed": {"a clean boundary's energy": "an error in a change of 0.60 in the logarithm, against a bar of 0.30 and 0.50 for predicting no change"}}, "limits": "Three ordered boundaries stand for a polycrystal's. The sites fill independently, so solutes neither attract nor repel one another, beyond their own images 7 to 10 Å away. Whether the solute would dissolve or precipitate isn't tested. A site is set aside if the boundary rebuilds around it and stays so without the solute. In the small cell one grain can slide about 1 Å towards a solute. Such sites are kept, and their number is rough. A solute with no preference comes out near −0.05 eV, since the sites that are counted can make several monolayers. A solute with spin starts from one state in each cell, and no lower one is sought. In test cells of non-magnetic metals, of which only Cu's had a grain boundary, other starts lowered none by more than 0.13 eV, except Co in Au (0.7 eV).", "values": [{"property": "volume that one dissolved atom adds", "value": 5.157, "unit": "Å³"}, {"property": "free energy of segregation to the boundaries", "value": -0.402, "unit": "eV"}, {"property": "segregation energy at the deepest site that was calculated", "value": -0.527, "unit": "eV"}], "free_energy_of_segregation_eV_by_kelvin": {"400": -0.446, "500": -0.433, "600": -0.422, "700": -0.414, "800": -0.407, "900": -0.402}, "report": "Cu is fcc here, with a = 3.577 Å and a bulk modulus of 163 GPa.\nIn the grain, Ti (in place of one Cu, 12 neighbours at 2.57 Å and the next at 3.57) changes the volume by +5.16 Å³, or +45% of one Cu atom's. The learned potential PET-OMat relaxed that cell, and r²SCAN relaxed it further.\nThe energy to move one Ti from the grain to each site, without vibrations, so that a negative one attracts it. The learned potential PET-OMat picked and first relaxed these sites, and r²SCAN in the DFT code relaxed them further wherever its forces asked for that. A site's number names a place in that clean boundary, and is the same for every solute in this metal. Its count can take in other sites that are nearly alike.\n  Σ5(210) tilt, clean 1.04 J/m² at 0 K:\n    -0.53 eV, counted as 7.0 sites/nm² (in place of one Cu, 0.5 Å from site 2, 15 neighbours at 2.51–3.10 Å and the next at 3.59)\n    -0.51 eV, counted as 7.0 sites/nm² (in place of one Cu, 0.4 Å from site 2, 15 neighbours at 2.51–3.20 Å and the next at 3.59)\n    -0.48 eV, counted as 7.0 sites/nm² (in place of one Cu, 0.0 Å from site 3, 12 neighbours at 2.63–2.75 Å and the next at 3.45)\n  Σ9(221) tilt, clean 0.86 J/m² at 0 K:\n    -0.22 eV, counted as 10.4 sites/nm² (in place of one Cu, 0.4 Å from site 3, with like sites only 2.53 Å apart, 11 neighbours at 2.40–2.76 Å and the next at 3.17, +0.4 µB)\n    -0.08 eV, counted as 10.4 sites/nm² (in place of one Cu, 0.1 Å from site 11, with like sites only 2.51 Å apart, 12 neighbours at 2.55–2.63 Å and the next at 3.46)\n    -0.07 eV, counted as 10.4 sites/nm² (in place of one Cu, 0.2 Å from site 6, with like sites only 2.53 Å apart, 13 neighbours at 2.53–3.20 Å and the next at 3.67)\n    Sites set aside, since the metal stayed rebuilt in the potential once the solute was gone: 1.\n  Σ5(100) twist, clean 0.87 J/m² at 0 K:\n    -0.34 eV, counted as 6.3 sites/nm² (in place of one Cu, 0.0 Å from site 2, 12 neighbours at 2.65–2.67 Å and the next at 3.47, +0.2 µB)\n    -0.16 eV, counted as 25.0 sites/nm² (in place of one Cu, 0.1 Å from site 3, with like sites only 2.49 Å apart, 12 neighbours at 2.52–2.66 Å and the next at 3.48)\n    -0.08 eV, counted as 6.3 sites/nm² (in place of one Cu, 0.0 Å from site 4, 12 neighbours at 2.56–2.60 Å and the next at 3.50)\nTo the three boundaries together, at 900 K and a quarter of a monolayer, the free energy of segregation is -0.40 eV. It would be -0.40 without the vibrations and thermal expansion, which are the learned potential's, on the structures that it relaxed.", "cells": [{"cell": "clean grain", "dft_version": "0.2.0", "k_mesh": [6, 6, 6], "energy_eV": -716173.368090774, "stress_GPa": [[-0.0239, 0.0, -0.0], [0.0, -0.0239, -0.0], [-0.0, -0.0, -0.0239]], "total_site_moment_bohr_magnetons": 0.0, "start_made_by": "the ideal lattice", "start_angstrom": {"symbols": ["Cu", "Cu", "Cu", "Cu", "Cu", "Cu", "Cu", "Cu", "Cu", "Cu", "Cu", "Cu", "Cu", "Cu", "Cu", "Cu", "Cu", "Cu", "Cu", "Cu", "Cu", "Cu", "Cu", "Cu", "Cu", "Cu", "Cu", "Cu", "Cu", "Cu", "Cu", "Cu", "Cu", "Cu", "Cu", "Cu", "Cu", "Cu", "Cu", "Cu", "Cu", "Cu", "Cu", "Cu", "Cu", "Cu", "Cu", "Cu", "Cu", "Cu", "Cu", "Cu", "Cu", "Cu", "Cu", "Cu", "Cu", "Cu", "Cu", "Cu", "Cu", "Cu", "Cu", "Cu", "Cu", "Cu", "Cu", "Cu", "Cu", "Cu", "Cu", "Cu", "Cu", "Cu", "Cu", "Cu", "Cu", "Cu", "Cu", "Cu", "Cu", "Cu", "Cu", "Cu", "Cu", "Cu", "Cu", "Cu", "Cu", "Cu", "Cu", "Cu", "Cu", "Cu", "Cu", "Cu", "Cu", "Cu", "Cu", "Cu", "Cu", "Cu", "Cu", "Cu", "Cu", "Cu", "Cu", "Cu"], "cell": [[10.7304, 0.0, 0.0], [0.0, 10.7304, 0.0], [0.0, 0.0, 10.7304]], "positions": [[0.0, 0.0, 0.0], [0.0, 1.7884, 1.7884], [1.7884, 0.0, 1.7884], [1.7884, 1.7884, 0.0], [0.0, 0.0, 3.5768], [0.0, 1.7884, 5.3652], [1.7884, 0.0, 5.3652], [1.7884, 1.7884, 3.5768], [0.0, 0.0, 7.1536], [0.0, 1.7884, 8.942], [1.7884, 0.0, 8.942], [1.7884, 1.7884, 7.1536], [0.0, 3.5768, 0.0], [0.0, 5.3652, 1.7884], [1.7884, 3.5768, 1.7884], [1.7884, 5.3652, 0.0], [0.0, 3.5768, 3.5768], [0.0, 5.3652, 5.3652], [1.7884, 3.5768, 5.3652], [1.7884, 5.3652, 3.5768], [0.0, 3.5768, 7.1536], [0.0, 5.3652, 8.942], [1.7884, 3.5768, 8.942], [1.7884, 5.3652, 7.1536], [0.0, 7.1536, 0.0], [0.0, 8.942, 1.7884], [1.7884, 7.1536, 1.7884], [1.7884, 8.942, 0.0], [0.0, 7.1536, 3.5768], [0.0, 8.942, 5.3652], [1.7884, 7.1536, 5.3652], [1.7884, 8.942, 3.5768], [0.0, 7.1536, 7.1536], [0.0, 8.942, 8.942], [1.7884, 7.1536, 8.942], [1.7884, 8.942, 7.1536], [3.5768, 0.0, 0.0], [3.5768, 1.7884, 1.7884], [5.3652, 0.0, 1.7884], [5.3652, 1.7884, 0.0], [3.5768, 0.0, 3.5768], [3.5768, 1.7884, 5.3652], [5.3652, 0.0, 5.3652], [5.3652, 1.7884, 3.5768], [3.5768, 0.0, 7.1536], [3.5768, 1.7884, 8.942], [5.3652, 0.0, 8.942], [5.3652, 1.7884, 7.1536], [3.5768, 3.5768, 0.0], [3.5768, 5.3652, 1.7884], [5.3652, 3.5768, 1.7884], [5.3652, 5.3652, 0.0], [3.5768, 3.5768, 3.5768], [3.5768, 5.3652, 5.3652], [5.3652, 3.5768, 5.3652], [5.3652, 5.3652, 3.5768], [3.5768, 3.5768, 7.1536], [3.5768, 5.3652, 8.942], [5.3652, 3.5768, 8.942], [5.3652, 5.3652, 7.1536], [3.5768, 7.1536, 0.0], [3.5768, 8.942, 1.7884], [5.3652, 7.1536, 1.7884], [5.3652, 8.942, 0.0], [3.5768, 7.1536, 3.5768], [3.5768, 8.942, 5.3652], [5.3652, 7.1536, 5.3652], [5.3652, 8.942, 3.5768], [3.5768, 7.1536, 7.1536], [3.5768, 8.942, 8.942], [5.3652, 7.1536, 8.942], [5.3652, 8.942, 7.1536], [7.1536, 0.0, 0.0], [7.1536, 1.7884, 1.7884], [8.942, 0.0, 1.7884], [8.942, 1.7884, 0.0], [7.1536, 0.0, 3.5768], [7.1536, 1.7884, 5.3652], [8.942, 0.0, 5.3652], [8.942, 1.7884, 3.5768], [7.1536, 0.0, 7.1536], [7.1536, 1.7884, 8.942], [8.942, 0.0, 8.942], [8.942, 1.7884, 7.1536], [7.1536, 3.5768, 0.0], [7.1536, 5.3652, 1.7884], [8.942, 3.5768, 1.7884], [8.942, 5.3652, 0.0], [7.1536, 3.5768, 3.5768], [7.1536, 5.3652, 5.3652], [8.942, 3.5768, 5.3652], [8.942, 5.3652, 3.5768], [7.1536, 3.5768, 7.1536], [7.1536, 5.3652, 8.942], [8.942, 3.5768, 8.942], [8.942, 5.3652, 7.1536], [7.1536, 7.1536, 0.0], [7.1536, 8.942, 1.7884], [8.942, 7.1536, 1.7884], [8.942, 8.942, 0.0], [7.1536, 7.1536, 3.5768], [7.1536, 8.942, 5.3652], [8.942, 7.1536, 5.3652], [8.942, 8.942, 3.5768], [7.1536, 7.1536, 7.1536], [7.1536, 8.942, 8.942], [8.942, 7.1536, 8.942], [8.942, 8.942, 7.1536]]}, "relaxed_by_dft_angstrom": {"symbols": ["Cu", "Cu", "Cu", "Cu", "Cu", "Cu", "Cu", "Cu", "Cu", "Cu", "Cu", "Cu", "Cu", "Cu", "Cu", "Cu", "Cu", "Cu", "Cu", "Cu", "Cu", "Cu", "Cu", "Cu", "Cu", "Cu", "Cu", "Cu", "Cu", "Cu", "Cu", "Cu", "Cu", "Cu", "Cu", "Cu", "Cu", "Cu", "Cu", "Cu", "Cu", "Cu", "Cu", "Cu", "Cu", "Cu", "Cu", "Cu", "Cu", "Cu", "Cu", "Cu", "Cu", "Cu", "Cu", "Cu", "Cu", "Cu", "Cu", "Cu", "Cu", "Cu", "Cu", "Cu", "Cu", "Cu", "Cu", "Cu", "Cu", "Cu", "Cu", "Cu", "Cu", "Cu", "Cu", "Cu", "Cu", "Cu", "Cu", "Cu", "Cu", "Cu", "Cu", "Cu", "Cu", "Cu", "Cu", "Cu", "Cu", "Cu", "Cu", "Cu", "Cu", "Cu", "Cu", "Cu", "Cu", "Cu", "Cu", "Cu", "Cu", "Cu", "Cu", "Cu", "Cu", "Cu", "Cu", "Cu"], "cell": [[10.7304, 0.0, 0.0], [0.0, 10.7304, 0.0], [0.0, 0.0, 10.7304]], "positions": [[-0.0, -0.0, -0.0], [-0.0, 1.7884, 1.7884], [1.7884, -0.0, 1.7884], [1.7884, 1.7884, -0.0], [-0.0, -0.0, 3.5768], [-0.0, 1.7884, 5.3652], [1.7884, -0.0, 5.3652], [1.7884, 1.7884, 3.5768], [-0.0, -0.0, 7.1536], [-0.0, 1.7884, 8.942], [1.7884, -0.0, 8.942], [1.7884, 1.7884, 7.1536], [-0.0, 3.5768, -0.0], [-0.0, 5.3652, 1.7884], [1.7884, 3.5768, 1.7884], [1.7884, 5.3652, -0.0], [-0.0, 3.5768, 3.5768], [-0.0, 5.3652, 5.3652], [1.7884, 3.5768, 5.3652], [1.7884, 5.3652, 3.5768], [-0.0, 3.5768, 7.1536], [-0.0, 5.3652, 8.942], [1.7884, 3.5768, 8.942], [1.7884, 5.3652, 7.1536], [-0.0, 7.1536, -0.0], [-0.0, 8.942, 1.7884], [1.7884, 7.1536, 1.7884], [1.7884, 8.942, -0.0], [-0.0, 7.1536, 3.5768], [-0.0, 8.942, 5.3652], [1.7884, 7.1536, 5.3652], [1.7884, 8.942, 3.5768], [-0.0, 7.1536, 7.1536], [-0.0, 8.942, 8.942], [1.7884, 7.1536, 8.942], [1.7884, 8.942, 7.1536], [3.5768, -0.0, -0.0], [3.5768, 1.7884, 1.7884], [5.3652, -0.0, 1.7884], [5.3652, 1.7884, -0.0], [3.5768, -0.0, 3.5768], [3.5768, 1.7884, 5.3652], [5.3652, -0.0, 5.3652], [5.3652, 1.7884, 3.5768], [3.5768, -0.0, 7.1536], [3.5768, 1.7884, 8.942], [5.3652, -0.0, 8.942], [5.3652, 1.7884, 7.1536], [3.5768, 3.5768, -0.0], [3.5768, 5.3652, 1.7884], [5.3652, 3.5768, 1.7884], [5.3652, 5.3652, -0.0], [3.5768, 3.5768, 3.5768], [3.5768, 5.3652, 5.3652], [5.3652, 3.5768, 5.3652], [5.3652, 5.3652, 3.5768], [3.5768, 3.5768, 7.1536], [3.5768, 5.3652, 8.942], [5.3652, 3.5768, 8.942], [5.3652, 5.3652, 7.1536], [3.5768, 7.1536, -0.0], [3.5768, 8.942, 1.7884], [5.3652, 7.1536, 1.7884], [5.3652, 8.942, -0.0], [3.5768, 7.1536, 3.5768], [3.5768, 8.942, 5.3652], [5.3652, 7.1536, 5.3652], [5.3652, 8.942, 3.5768], [3.5768, 7.1536, 7.1536], [3.5768, 8.942, 8.942], [5.3652, 7.1536, 8.942], [5.3652, 8.942, 7.1536], [7.1536, -0.0, -0.0], [7.1536, 1.7884, 1.7884], [8.942, -0.0, 1.7884], [8.942, 1.7884, -0.0], [7.1536, -0.0, 3.5768], [7.1536, 1.7884, 5.3652], [8.942, -0.0, 5.3652], [8.942, 1.7884, 3.5768], [7.1536, -0.0, 7.1536], [7.1536, 1.7884, 8.942], [8.942, -0.0, 8.942], [8.942, 1.7884, 7.1536], [7.1536, 3.5768, -0.0], [7.1536, 5.3652, 1.7884], [8.942, 3.5768, 1.7884], [8.942, 5.3652, -0.0], [7.1536, 3.5768, 3.5768], [7.1536, 5.3652, 5.3652], [8.942, 3.5768, 5.3652], [8.942, 5.3652, 3.5768], [7.1536, 3.5768, 7.1536], [7.1536, 5.3652, 8.942], [8.942, 3.5768, 8.942], [8.942, 5.3652, 7.1536], [7.1536, 7.1536, -0.0], [7.1536, 8.942, 1.7884], [8.942, 7.1536, 1.7884], [8.942, 8.942, -0.0], [7.1536, 7.1536, 3.5768], [7.1536, 8.942, 5.3652], [8.942, 7.1536, 5.3652], [8.942, 8.942, 3.5768], [7.1536, 7.1536, 7.1536], [7.1536, 8.942, 8.942], [8.942, 7.1536, 8.942], [8.942, 8.942, 7.1536]]}}, {"cell": "grain with one Ti", "site": "in place of one Cu, 12 neighbours at 2.57 Å and the next at 3.57", "energy_from_the_grain_eV": 0.0, "dft_version": "0.2.0", "k_mesh": [6, 6, 6], "energy_eV": -712046.3614781703, "stress_GPa": [[-0.7051, -0.0, -0.0], [-0.0, -0.7051, 0.0], [-0.0, 0.0, -0.7051]], "total_site_moment_bohr_magnetons": 0.0, "start_made_by": "relaxation in the learned potential PET-OMat", "start_angstrom": {"symbols": ["Ti", "Cu", "Cu", "Cu", "Cu", "Cu", "Cu", "Cu", "Cu", "Cu", "Cu", "Cu", "Cu", "Cu", "Cu", "Cu", "Cu", "Cu", "Cu", "Cu", "Cu", "Cu", "Cu", "Cu", "Cu", "Cu", "Cu", "Cu", "Cu", "Cu", "Cu", "Cu", "Cu", "Cu", "Cu", "Cu", "Cu", "Cu", "Cu", "Cu", "Cu", "Cu", "Cu", "Cu", "Cu", "Cu", "Cu", "Cu", "Cu", "Cu", "Cu", "Cu", "Cu", "Cu", "Cu", "Cu", "Cu", "Cu", "Cu", "Cu", "Cu", "Cu", "Cu", "Cu", "Cu", "Cu", "Cu", "Cu", "Cu", "Cu", "Cu", "Cu", "Cu", "Cu", "Cu", "Cu", "Cu", "Cu", "Cu", "Cu", "Cu", "Cu", "Cu", "Cu", "Cu", "Cu", "Cu", "Cu", "Cu", "Cu", "Cu", "Cu", "Cu", "Cu", "Cu", "Cu", "Cu", "Cu", "Cu", "Cu", "Cu", "Cu", "Cu", "Cu", "Cu", "Cu", "Cu", "Cu"], "cell": [[10.7304, 0.0, 0.0], [0.0, 10.7304, 0.0], [0.0, 0.0, 10.7304]], "positions": [[0.001142, 0.002503, 0.005775], [0.001142, 1.814591, 1.817863], [1.813229, 0.002503, 1.817863], [1.813229, 1.814591, 0.005775], [0.001142, 0.002503, 3.579938], [0.001142, 1.790636, 5.370975], [1.789274, 0.002503, 5.370975], [1.795103, 1.796465, 3.589926], [0.001142, 0.002503, 7.162012], [0.001142, 1.814591, 8.924087], [1.813229, 0.002503, 8.924087], [1.795103, 1.796465, 7.152024], [0.001142, 3.576666, 0.005775], [0.001142, 5.367703, 1.793908], [1.795103, 3.586654, 1.799737], [1.789274, 5.367703, 0.005775], [0.001142, 3.593661, 3.596933], [0.001142, 5.367703, 5.370975], [1.79264, 3.581926, 5.370975], [1.79264, 5.367703, 3.585198], [0.001142, 3.593661, 7.145018], [0.001142, 5.367703, 8.948042], [1.795103, 3.586654, 8.942213], [1.79264, 5.367703, 7.156752], [0.001142, 7.15874, 0.005775], [0.001142, 8.920815, 1.817863], [1.795103, 7.148752, 1.799737], [1.813229, 8.920815, 0.005775], [0.001142, 7.141746, 3.596933], [0.001142, 8.94477, 5.370975], [1.79264, 7.15348, 5.370975], [1.795103, 8.938941, 3.589926], [0.001142, 7.141746, 7.145018], [0.001142, 8.920815, 8.924087], [1.795103, 7.148752, 8.942213], [1.795103, 8.938941, 7.152024], [3.575304, 0.002503, 0.005775], [3.585293, 1.796465, 1.799737], [5.366342, 0.002503, 1.793908], [5.366342, 1.790636, 0.005775], [3.592299, 0.002503, 3.596933], [3.580565, 1.794002, 5.370975], [5.366342, 0.002503, 5.370975], [5.366342, 1.794002, 3.585198], [3.592299, 0.002503, 7.145018], [3.585293, 1.796465, 8.942213], [5.366342, 0.002503, 8.948042], [5.366342, 1.794002, 7.156752], [3.592299, 3.593661, 0.005775], [3.580565, 5.367703, 1.797274], [5.366342, 3.581926, 1.797274], [5.366342, 5.367703, 0.005775], [3.581093, 3.582454, 3.585726], [3.580283, 5.367703, 5.370975], [5.366342, 3.581645, 5.370975], [5.366342, 5.367703, 3.584917], [3.581093, 3.582454, 7.156224], [3.580565, 5.367703, 8.944677], [5.366342, 3.581926, 8.944677], [5.366342, 5.367703, 7.157034], [3.592299, 7.141746, 0.005775], [3.585293, 8.938941, 1.799737], [5.366342, 7.15348, 1.797274], [5.366342, 8.94477, 0.005775], [3.581093, 7.152952, 3.585726], [3.580565, 8.941405, 5.370975], [5.366342, 7.153762, 5.370975], [5.366342, 8.941405, 3.585198], [3.581093, 7.152952, 7.156224], [3.585293, 8.938941, 8.942213], [5.366342, 7.15348, 8.944677], [5.366342, 8.941405, 7.156752], [7.157379, 0.002503, 0.005775], [7.14739, 1.796465, 1.799737], [8.919454, 0.002503, 1.817863], [8.919454, 1.814591, 0.005775], [7.140384, 0.002503, 3.596933], [7.152118, 1.794002, 5.370975], [8.943409, 0.002503, 5.370975], [8.93758, 1.796465, 3.589926], [7.140384, 0.002503, 7.145018], [7.14739, 1.796465, 8.942213], [8.919454, 0.002503, 8.924087], [8.93758, 1.796465, 7.152024], [7.140384, 3.593661, 0.005775], [7.152118, 5.367703, 1.797274], [8.93758, 3.586654, 1.799737], [8.943409, 5.367703, 0.005775], [7.15159, 3.582454, 3.585726], [7.1524, 5.367703, 5.370975], [8.940043, 3.581926, 5.370975], [8.940043, 5.367703, 3.585198], [7.15159, 3.582454, 7.156224], [7.152118, 5.367703, 8.944677], [8.93758, 3.586654, 8.942213], [8.940043, 5.367703, 7.156752], [7.140384, 7.141746, 0.005775], [7.14739, 8.938941, 1.799737], [8.93758, 7.148752, 1.799737], [8.919454, 8.920815, 0.005775], [7.15159, 7.152952, 3.585726], [7.152118, 8.941405, 5.370975], [8.940043, 7.15348, 5.370975], [8.93758, 8.938941, 3.589926], [7.15159, 7.152952, 7.156224], [7.14739, 8.938941, 8.942213], [8.93758, 7.148752, 8.942213], [8.93758, 8.938941, 7.152024]]}, "relaxed_by_dft_angstrom": {"symbols": ["Ti", "Cu", "Cu", "Cu", "Cu", "Cu", "Cu", "Cu", "Cu", "Cu", "Cu", "Cu", "Cu", "Cu", "Cu", "Cu", "Cu", "Cu", "Cu", "Cu", "Cu", "Cu", "Cu", "Cu", "Cu", "Cu", "Cu", "Cu", "Cu", "Cu", "Cu", "Cu", "Cu", "Cu", "Cu", "Cu", "Cu", "Cu", "Cu", "Cu", "Cu", "Cu", "Cu", "Cu", "Cu", "Cu", "Cu", "Cu", "Cu", "Cu", "Cu", "Cu", "Cu", "Cu", "Cu", "Cu", "Cu", "Cu", "Cu", "Cu", "Cu", "Cu", "Cu", "Cu", "Cu", "Cu", "Cu", "Cu", "Cu", "Cu", "Cu", "Cu", "Cu", "Cu", "Cu", "Cu", "Cu", "Cu", "Cu", "Cu", "Cu", "Cu", "Cu", "Cu", "Cu", "Cu", "Cu", "Cu", "Cu", "Cu", "Cu", "Cu", "Cu", "Cu", "Cu", "Cu", "Cu", "Cu", "Cu", "Cu", "Cu", "Cu", "Cu", "Cu", "Cu", "Cu", "Cu", "Cu"], "cell": [[10.7304, 0.0, 0.0], [0.0, 10.7304, 0.0], [0.0, 0.0, 10.7304]], "positions": [[0.001142, 0.002503, 0.005775], [0.001142, 1.820951, 1.824223], [1.819589, 0.002503, 1.824223], [1.819589, 1.820951, 0.005775], [0.001142, 0.002503, 3.577687], [0.001142, 1.789618, 5.370975], [1.788257, 0.002503, 5.370975], [1.795679, 1.797041, 3.591261], [0.001142, 0.002503, 7.164263], [0.001142, 1.820951, 8.917728], [1.819589, 0.002503, 8.917728], [1.795679, 1.797041, 7.150689], [0.001142, 3.574415, 0.005775], [0.001142, 5.367703, 1.79289], [1.795679, 3.587989, 1.800313], [1.788257, 5.367703, 0.005775], [0.001142, 3.594196, 3.597468], [0.001142, 5.367703, 5.370975], [1.792862, 3.582409, 5.370975], [1.792862, 5.367703, 3.585681], [0.001142, 3.594196, 7.144482], [0.001142, 5.367703, 8.94906], [1.795679, 3.587989, 8.941637], [1.792862, 5.367703, 7.156269], [0.001142, 7.160991, 0.005775], [0.001142, 8.914456, 1.824223], [1.795679, 7.147417, 1.800313], [1.819589, 8.914456, 0.005775], [0.001142, 7.14121, 3.597468], [0.001142, 8.945788, 5.370975], [1.792862, 7.152997, 5.370975], [1.795679, 8.938365, 3.591261], [0.001142, 7.14121, 7.144482], [0.001142, 8.914456, 8.917728], [1.795679, 7.147417, 8.941637], [1.795679, 8.938365, 7.150689], [3.573054, 0.002503, 0.005775], [3.586628, 1.797041, 1.800313], [5.366342, 0.002503, 1.79289], [5.366342, 1.789618, 0.005775], [3.592835, 0.002503, 3.597468], [3.581047, 1.794223, 5.370975], [5.366342, 0.002503, 5.370975], [5.366342, 1.794223, 3.585681], [3.592835, 0.002503, 7.144482], [3.586628, 1.797041, 8.941637], [5.366342, 0.002503, 8.94906], [5.366342, 1.794223, 7.156269], [3.592835, 3.594196, 0.005775], [3.581047, 5.367703, 1.797495], [5.366342, 3.582409, 1.797495], [5.366342, 5.367703, 0.005775], [3.5811, 3.582462, 3.585734], [3.580696, 5.367703, 5.370975], [5.366342, 3.582057, 5.370975], [5.366342, 5.367703, 3.585329], [3.5811, 3.582462, 7.156216], [3.581047, 5.367703, 8.944455], [5.366342, 3.582409, 8.944455], [5.366342, 5.367703, 7.156621], [3.592835, 7.14121, 0.005775], [3.586628, 8.938365, 1.800313], [5.366342, 7.152997, 1.797495], [5.366342, 8.945788, 0.005775], [3.5811, 7.152944, 3.585734], [3.581047, 8.941183, 5.370975], [5.366342, 7.153349, 5.370975], [5.366342, 8.941183, 3.585681], [3.5811, 7.152944, 7.156216], [3.586628, 8.938365, 8.941637], [5.366342, 7.152997, 8.944455], [5.366342, 8.941183, 7.156269], [7.159629, 0.002503, 0.005775], [7.146055, 1.797041, 1.800313], [8.913094, 0.002503, 1.824223], [8.913094, 1.820951, 0.005775], [7.139848, 0.002503, 3.597468], [7.151636, 1.794223, 5.370975], [8.944427, 0.002503, 5.370975], [8.937004, 1.797041, 3.591261], [7.139848, 0.002503, 7.144482], [7.146055, 1.797041, 8.941637], [8.913094, 0.002503, 8.917728], [8.937004, 1.797041, 7.150689], [7.139848, 3.594196, 0.005775], [7.151636, 5.367703, 1.797495], [8.937004, 3.587989, 1.800313], [8.944427, 5.367703, 0.005775], [7.151583, 3.582462, 3.585734], [7.151988, 5.367703, 5.370975], [8.939822, 3.582409, 5.370975], [8.939822, 5.367703, 3.585681], [7.151583, 3.582462, 7.156216], [7.151636, 5.367703, 8.944455], [8.937004, 3.587989, 8.941637], [8.939822, 5.367703, 7.156269], [7.139848, 7.14121, 0.005775], [7.146055, 8.938365, 1.800313], [8.937004, 7.147417, 1.800313], [8.913094, 8.914456, 0.005775], [7.151583, 7.152944, 3.585734], [7.151636, 8.941183, 5.370975], [8.939822, 7.152997, 5.370975], [8.937004, 8.938365, 3.591261], [7.151583, 7.152944, 7.156216], [7.146055, 8.938365, 8.941637], [8.937004, 7.147417, 8.941637], [8.937004, 8.938365, 7.150689]]}}, {"cell": "clean Σ5(210) tilt boundary", "dft_version": "0.2.0", "k_mesh": [5, 4, 2], "energy_eV": -583541.2245810655, "stress_GPa": [[1.6863, 0.0022, -0.0422], [0.0022, 2.2322, -0.0148], [-0.0422, -0.0148, 0.4077]], "total_site_moment_bohr_magnetons": 0.0, "start_made_by": "relaxation in the learned potential PET-OMat", "start_angstrom": {"symbols": ["Cu", "Cu", "Cu", "Cu", "Cu", "Cu", "Cu", "Cu", "Cu", "Cu", "Cu", "Cu", "Cu", "Cu", "Cu", "Cu", "Cu", "Cu", "Cu", "Cu", "Cu", "Cu", "Cu", "Cu", "Cu", "Cu", "Cu", "Cu", "Cu", "Cu", "Cu", "Cu", "Cu", "Cu", "Cu", "Cu", "Cu", "Cu", "Cu", "Cu", "Cu", "Cu", "Cu", "Cu", "Cu", "Cu", "Cu", "Cu", "Cu", "Cu", "Cu", "Cu", "Cu", "Cu", "Cu", "Cu", "Cu", "Cu", "Cu", "Cu", "Cu", "Cu", "Cu", "Cu", "Cu", "Cu", "Cu", "Cu", "Cu", "Cu", "Cu", "Cu", "Cu", "Cu", "Cu", "Cu", "Cu", "Cu", "Cu", "Cu", "Cu", "Cu", "Cu", "Cu", "Cu", "Cu", "Cu", "Cu"], "cell": [[7.1536, 0.0, 0.0], [0.0, 7.997968, -0.0], [1.758593, 0.866447, 18.300013]], "positions": [[3.562939, 0.94351, 14.136372], [5.345896, 2.512504, 15.267033], [3.558247, 4.099285, 15.811182], [3.557075, 1.659672, 16.693875], [5.344671, 3.305756, 17.542357], [7.162472, 0.019972, 0.011272], [1.796867, 1.599619, 0.7802], [3.584463, 3.245703, 1.628682], [3.583291, 0.806091, 2.511375], [1.795642, 2.392871, 3.055524], [1.790199, 7.960849, 4.186185], [5.35631, 2.478692, 12.999108], [3.5673, 4.066663, 12.468196], [3.568505, 1.630725, 11.571535], [5.35801, 3.269943, 10.727348], [1.781552, 0.850951, 9.980081], [3.570769, 2.452688, 9.161279], [5.359986, 4.054424, 8.342476], [1.783528, 1.635432, 7.595209], [3.573033, 3.27465, 6.751022], [3.574239, 0.838712, 5.854361], [1.785228, 2.426683, 5.32345], [5.351339, 4.942494, 14.136372], [7.134296, 6.511488, 15.267033], [5.346647, 8.098268, 15.811182], [5.345475, 5.658656, 16.693875], [7.133071, 7.30474, 17.542357], [1.797272, 4.018956, 0.011272], [3.585267, 5.598603, 0.7802], [5.372863, 7.244687, 1.628682], [5.371691, 4.805074, 2.511375], [3.584042, 6.391855, 3.055524], [3.578599, 3.961865, 4.186185], [7.14471, 6.477676, 12.999108], [5.3557, 8.065647, 12.468196], [5.356905, 5.629709, 11.571535], [7.14641, 7.268927, 10.727348], [3.569952, 4.849935, 9.980081], [5.359169, 6.451671, 9.161279], [7.148386, 8.053408, 8.342476], [3.571928, 5.634416, 7.595209], [5.361433, 7.273634, 6.751022], [5.362639, 4.837696, 5.854361], [3.573628, 6.425667, 5.32345], [7.139739, 0.94351, 14.136372], [1.769096, 2.512504, 15.267033], [7.135047, 4.099285, 15.811182], [7.133875, 1.659672, 16.693875], [1.767871, 3.305756, 17.542357], [3.585672, 0.019972, 0.011272], [5.373667, 1.599619, 0.7802], [7.161263, 3.245703, 1.628682], [7.160091, 0.806091, 2.511375], [5.372442, 2.392871, 3.055524], [5.366999, 7.960849, 4.186185], [1.77951, 2.478692, 12.999108], [7.1441, 4.066663, 12.468196], [7.145305, 1.630725, 11.571535], [1.78121, 3.269943, 10.727348], [5.358352, 0.850951, 9.980081], [7.147569, 2.452688, 9.161279], [1.783186, 4.054424, 8.342476], [5.360328, 1.635432, 7.595209], [7.149833, 3.27465, 6.751022], [7.151039, 0.838712, 5.854361], [5.362028, 2.426683, 5.32345], [1.774539, 4.942494, 14.136372], [3.557496, 6.511488, 15.267033], [1.769847, 8.098268, 15.811182], [1.768675, 5.658656, 16.693875], [3.556271, 7.30474, 17.542357], [5.374072, 4.018956, 0.011272], [7.162067, 5.598603, 0.7802], [1.796063, 7.244687, 1.628682], [1.794891, 4.805074, 2.511375], [7.160842, 6.391855, 3.055524], [7.155399, 3.961865, 4.186185], [3.56791, 6.477676, 12.999108], [1.7789, 8.065647, 12.468196], [1.780105, 5.629709, 11.571535], [3.56961, 7.268927, 10.727348], [7.146752, 4.849935, 9.980081], [1.782369, 6.451671, 9.161279], [3.571586, 8.053408, 8.342476], [7.148728, 5.634416, 7.595209], [1.784633, 7.273634, 6.751022], [1.785839, 4.837696, 5.854361], [7.150428, 6.425667, 5.32345]]}, "relaxed_by_dft_angstrom": {"symbols": ["Cu", "Cu", "Cu", "Cu", "Cu", "Cu", "Cu", "Cu", "Cu", "Cu", "Cu", "Cu", "Cu", "Cu", "Cu", "Cu", "Cu", "Cu", "Cu", "Cu", "Cu", "Cu", "Cu", "Cu", "Cu", "Cu", "Cu", "Cu", "Cu", "Cu", "Cu", "Cu", "Cu", "Cu", "Cu", "Cu", "Cu", "Cu", "Cu", "Cu", "Cu", "Cu", "Cu", "Cu", "Cu", "Cu", "Cu", "Cu", "Cu", "Cu", "Cu", "Cu", "Cu", "Cu", "Cu", "Cu", "Cu", "Cu", "Cu", "Cu", "Cu", "Cu", "Cu", "Cu", "Cu", "Cu", "Cu", "Cu", "Cu", "Cu", "Cu", "Cu", "Cu", "Cu", "Cu", "Cu", "Cu", "Cu", "Cu", "Cu", "Cu", "Cu", "Cu", "Cu", "Cu", "Cu", "Cu", "Cu"], "cell": [[7.1536, 0.0, 0.0], [0.0, 7.997968, 0.0], [1.758593, 0.866447, 18.300013]], "positions": [[3.562939, 0.94351, 14.136372], [5.345896, 2.512504, 15.267033], [3.558247, 4.099284, 15.811182], [3.557075, 1.659672, 16.693875], [5.344671, 3.305756, 17.542357], [7.162473, 0.019972, 0.011272], [1.796867, 1.599619, 0.7802], [3.584463, 3.245703, 1.628682], [3.583291, 0.806091, 2.511375], [1.795642, 2.392871, 3.055524], [1.790199, 7.960849, 4.186185], [5.35631, 2.478692, 12.999108], [3.5673, 4.066663, 12.468196], [3.568505, 1.630725, 11.571535], [5.35801, 3.269943, 10.727348], [1.781552, 0.850951, 9.980081], [3.570769, 2.452687, 9.161279], [5.359986, 4.054424, 8.342476], [1.783528, 1.635432, 7.595209], [3.573033, 3.27465, 6.751022], [3.574239, 0.838712, 5.854361], [1.785228, 2.426683, 5.32345], [5.351339, 4.942494, 14.136372], [7.134296, 6.511488, 15.267033], [5.346647, 8.098268, 15.811182], [5.345475, 5.658656, 16.693875], [7.133071, 7.30474, 17.542357], [1.797273, 4.018956, 0.011272], [3.585267, 5.598603, 0.7802], [5.372863, 7.244687, 1.628682], [5.371691, 4.805075, 2.511375], [3.584042, 6.391855, 3.055524], [3.578599, 3.961865, 4.186185], [7.14471, 6.477676, 12.999108], [5.3557, 8.065647, 12.468196], [5.356905, 5.629709, 11.571535], [7.14641, 7.268927, 10.727348], [3.569952, 4.849935, 9.980081], [5.359169, 6.451672, 9.161279], [7.148386, 8.053408, 8.342476], [3.571928, 5.634416, 7.595209], [5.361433, 7.273634, 6.751022], [5.362639, 4.837696, 5.854361], [3.573628, 6.425667, 5.32345], [7.139739, 0.94351, 14.136372], [1.769096, 2.512504, 15.267033], [7.135047, 4.099284, 15.811182], [7.133875, 1.659672, 16.693875], [1.767871, 3.305756, 17.542357], [3.585673, 0.019972, 0.011272], [5.373667, 1.599619, 0.7802], [7.161263, 3.245703, 1.628682], [7.160091, 0.806091, 2.511375], [5.372442, 2.392871, 3.055524], [5.366999, 7.960849, 4.186185], [1.77951, 2.478692, 12.999108], [7.1441, 4.066663, 12.468196], [7.145305, 1.630725, 11.571535], [1.78121, 3.269943, 10.727348], [5.358352, 0.850951, 9.980081], [7.147569, 2.452687, 9.161279], [1.783186, 4.054424, 8.342476], [5.360328, 1.635432, 7.595209], [7.149833, 3.27465, 6.751022], [7.151039, 0.838712, 5.854361], [5.362028, 2.426683, 5.32345], [1.774539, 4.942494, 14.136372], [3.557496, 6.511488, 15.267033], [1.769847, 8.098268, 15.811182], [1.768675, 5.658656, 16.693875], [3.556271, 7.30474, 17.542357], [5.374073, 4.018956, 0.011272], [7.162067, 5.598603, 0.7802], [1.796063, 7.244687, 1.628682], [1.794891, 4.805075, 2.511375], [7.160842, 6.391855, 3.055524], [7.155399, 3.961865, 4.186185], [3.56791, 6.477676, 12.999108], [1.7789, 8.065647, 12.468196], [1.780105, 5.629709, 11.571535], [3.56961, 7.268927, 10.727348], [7.146752, 4.849935, 9.980081], [1.782369, 6.451672, 9.161279], [3.571586, 8.053408, 8.342476], [7.148728, 5.634416, 7.595209], [1.784633, 7.273634, 6.751022], [1.785839, 4.837696, 5.854361], [7.150428, 6.425667, 5.32345]]}}, {"cell": "Σ5(210) tilt boundary with one Ti", "site": "in place of one Cu, 0.5 Å from site 2, 15 neighbours at 2.51–3.10 Å and the next at 3.59", "energy_from_the_grain_eV": -0.527, "dft_version": "0.2.0", "k_mesh": [5, 4, 2], "energy_eV": -579414.7548975133, "stress_GPa": [[1.0233, -0.0019, -0.0895], [-0.0019, 1.3103, -0.5882], [-0.0895, -0.5882, 0.2288]], "total_site_moment_bohr_magnetons": 0.0, "start_made_by": "relaxation in the learned potential PET-OMat", "start_angstrom": {"symbols": ["Cu", "Cu", "Cu", "Cu", "Cu", "Cu", "Cu", "Cu", "Cu", "Cu", "Cu", "Cu", "Cu", "Cu", "Cu", "Cu", "Cu", "Cu", "Cu", "Cu", "Cu", "Cu", "Cu", "Cu", "Cu", "Cu", "Cu", "Cu", "Cu", "Cu", "Cu", "Cu", "Cu", "Cu", "Cu", "Cu", "Cu", "Cu", "Cu", "Cu", "Cu", "Cu", "Cu", "Cu", "Cu", "Cu", "Cu", "Cu", "Cu", "Cu", "Cu", "Cu", "Cu", "Cu", "Cu", "Cu", "Cu", "Cu", "Cu", "Cu", "Cu", "Cu", "Cu", "Cu", "Cu", "Cu", "Cu", "Cu", "Cu", "Cu", "Cu", "Cu", "Cu", "Cu", "Cu", "Cu", "Cu", "Cu", "Cu", "Cu", "Cu", "Cu", "Cu", "Cu", "Cu", "Cu", "Ti", "Cu"], "cell": [[7.1536, 0.0, 0.0], [0.0, 7.997968, 0.0], [1.758593, 0.866447, 18.300013]], "positions": [[3.56569, 0.942556, 14.139051], [5.34684, 2.382789, 15.277076], [3.557767, 3.967843, 15.791637], [3.556624, 1.517062, 16.701211], [5.341345, 3.154107, 17.543675], [7.162701, -0.144099, 0.018917], [1.795358, 1.427405, 0.790724], [3.575351, 3.065518, 1.614025], [3.569656, 0.616705, 2.491978], [1.793826, 2.192531, 3.081614], [1.78942, 7.83552, 4.203747], [5.356637, 2.588728, 13.014052], [3.566184, 4.177221, 12.456636], [3.569665, 1.752577, 11.582755], [5.358202, 3.400005, 10.733021], [1.782275, 0.99326, 9.998024], [3.568077, 2.609084, 9.169387], [5.360461, 4.214095, 8.333861], [1.783909, 1.806028, 7.617535], [3.571883, 3.442473, 6.729271], [3.562137, 1.016459, 5.889235], [1.78603, 2.560649, 5.332319], [5.351855, 4.939904, 14.144843], [7.133703, 6.383674, 15.297049], [5.345104, 7.967147, 15.797315], [5.343729, 5.522367, 16.715497], [7.132241, 7.158758, 17.571847], [1.796178, 3.863878, 0.015326], [3.578845, 5.444123, 0.819299], [5.371159, 7.06857, 1.678247], [5.370192, 4.638702, 2.464084], [3.568875, 6.17833, 3.152883], [3.638061, 3.794319, 4.120584], [7.146124, 6.581832, 13.033069], [5.355732, 8.17278, 12.461761], [5.357645, 5.744209, 11.594818], [7.153893, 7.391164, 10.758117], [3.567967, 4.98647, 9.979283], [5.359535, 6.589112, 9.208673], [7.169369, 8.205881, 8.38334], [3.570495, 5.78488, 7.586295], [5.363232, 7.472609, 6.873128], [5.363389, 4.944691, 5.764446], [3.708904, 6.684552, 5.374743], [7.136844, 0.942771, 14.139115], [1.768991, 2.381571, 15.277577], [7.135315, 3.9684, 15.793937], [7.133667, 1.51293, 16.698723], [1.769372, 3.154621, 17.543679], [3.583504, -0.143899, 0.019632], [5.372562, 1.424712, 0.77613], [7.167182, 3.065211, 1.614105], [7.170599, 0.61684, 2.49174], [5.370647, 2.225284, 3.037217], [5.367578, 8.030538, 4.168248], [1.780076, 2.588029, 13.01479], [7.145621, 4.176967, 12.455634], [7.145014, 1.752722, 11.582444], [1.781477, 3.402914, 10.731906], [5.358948, 0.984276, 9.996342], [7.151278, 2.609234, 9.169064], [1.784473, 4.222542, 8.298421], [5.36117, 1.804765, 7.636764], [7.153124, 3.442444, 6.72933], [7.163865, 1.014762, 5.888679], [5.364035, 2.497155, 5.330201], [1.773705, 4.941388, 14.141998], [3.558221, 6.382463, 15.293705], [1.770708, 7.966755, 15.793897], [1.769525, 5.522889, 16.714281], [3.555189, 7.158578, 17.567128], [5.373171, 3.862277, 0.005737], [7.165675, 5.443901, 0.818779], [1.79458, 7.056686, 1.663855], [1.793208, 4.607123, 2.54507], [7.172518, 6.178682, 3.152033], [7.095126, 3.795774, 4.12083], [3.566962, 6.581648, 13.03052], [1.778935, 8.176841, 12.469325], [1.779942, 5.747723, 11.586476], [3.562593, 7.39147, 10.75695], [7.149755, 4.98638, 9.978758], [1.782994, 6.587928, 9.176739], [3.552478, 8.205993, 8.382001], [7.151666, 5.784804, 7.587097], [1.785575, 7.426518, 6.762688], [1.788601, 5.095414, 5.48146], [7.019442, 6.681158, 5.374276]]}, "relaxed_by_dft_angstrom": {"symbols": ["Cu", "Cu", "Cu", "Cu", "Cu", "Cu", "Cu", "Cu", "Cu", "Cu", "Cu", "Cu", "Cu", "Cu", "Cu", "Cu", "Cu", "Cu", "Cu", "Cu", "Cu", "Cu", "Cu", "Cu", "Cu", "Cu", "Cu", "Cu", "Cu", "Cu", "Cu", "Cu", "Cu", "Cu", "Cu", "Cu", "Cu", "Cu", "Cu", "Cu", "Cu", "Cu", "Cu", "Cu", "Cu", "Cu", "Cu", "Cu", "Cu", "Cu", "Cu", "Cu", "Cu", "Cu", "Cu", "Cu", "Cu", "Cu", "Cu", "Cu", "Cu", "Cu", "Cu", "Cu", "Cu", "Cu", "Cu", "Cu", "Cu", "Cu", "Cu", "Cu", "Cu", "Cu", "Cu", "Cu", "Cu", "Cu", "Cu", "Cu", "Cu", "Cu", "Cu", "Cu", "Cu", "Cu", "Ti", "Cu"], "cell": [[7.1536, 0.0, 0.0], [0.0, 7.997968, 0.0], [1.758593, 0.866447, 18.300013]], "positions": [[3.565642, 0.934327, 14.138157], [5.348827, 2.381763, 15.271888], [3.557861, 3.967606, 15.799864], [3.557054, 1.519553, 16.697234], [5.341486, 3.154289, 17.540393], [7.164246, -0.142685, 0.02009], [1.795497, 1.432678, 0.787962], [3.577777, 3.065738, 1.610904], [3.56939, 0.620265, 2.478686], [1.79288, 2.200488, 3.078553], [1.788759, 7.853704, 4.205413], [5.356392, 2.585446, 13.011937], [3.565719, 4.171485, 12.444317], [3.570257, 1.750924, 11.581408], [5.357702, 3.396099, 10.727794], [1.781672, 0.997027, 10.003966], [3.567795, 2.611091, 9.165426], [5.360319, 4.216239, 8.327541], [1.783503, 1.80944, 7.622131], [3.567535, 3.440707, 6.730779], [3.573763, 1.02037, 5.912659], [1.784368, 2.53579, 5.32995], [5.353102, 4.93514, 14.140122], [7.135061, 6.386439, 15.296563], [5.345562, 7.966342, 15.811753], [5.343159, 5.524287, 16.711955], [7.133176, 7.158131, 17.575303], [1.797101, 3.866963, 0.010656], [3.578618, 5.447151, 0.821954], [5.370642, 7.067664, 1.681239], [5.369979, 4.641361, 2.455221], [3.56129, 6.179258, 3.162419], [3.640698, 3.780278, 4.106646], [7.144868, 6.574777, 13.035049], [5.355615, 8.16931, 12.453202], [5.359291, 5.739522, 11.596998], [7.153743, 7.388241, 10.760381], [3.56894, 4.986129, 9.981459], [5.359796, 6.58764, 9.212767], [7.170808, 8.204651, 8.389109], [3.568273, 5.78797, 7.590139], [5.362809, 7.468567, 6.882718], [5.360282, 4.947235, 5.781597], [3.71252, 6.69766, 5.379474], [7.136665, 0.936307, 14.136316], [1.767177, 2.381437, 15.2739], [7.135179, 3.969932, 15.809579], [7.133681, 1.51296, 16.696932], [1.770211, 3.154742, 17.541357], [3.58205, -0.142678, 0.017998], [5.372391, 1.426439, 0.773703], [7.165012, 3.066779, 1.609872], [7.171354, 0.620437, 2.478841], [5.371215, 2.225121, 3.035695], [5.36713, 8.030116, 4.162171], [1.781384, 2.581256, 13.014091], [7.147077, 4.170788, 12.445718], [7.145055, 1.751652, 11.581903], [1.782476, 3.401898, 10.73297], [5.359755, 0.983931, 9.995903], [7.151627, 2.612227, 9.165904], [1.784779, 4.228299, 8.30585], [5.361285, 1.803715, 7.638608], [7.156197, 3.44238, 6.731438], [7.151343, 1.016074, 5.911756], [5.364625, 2.501689, 5.328819], [1.77286, 4.936321, 14.140088], [3.557534, 6.385329, 15.289888], [1.770678, 7.967253, 15.813491], [1.770609, 5.52283, 16.713069], [3.555049, 7.157748, 17.568332], [5.372439, 3.86553, 0.005087], [7.16585, 5.447133, 0.821698], [1.795303, 7.060167, 1.666867], [1.792892, 4.611111, 2.523636], [7.180244, 6.181013, 3.160103], [7.090843, 3.786062, 4.107589], [3.569568, 6.572725, 13.028805], [1.779599, 8.170501, 12.463741], [1.778947, 5.749035, 11.588197], [3.563431, 7.388824, 10.757337], [7.149414, 4.98518, 9.9804], [1.783196, 6.589892, 9.17948], [3.550265, 8.205159, 8.386937], [7.153679, 5.788029, 7.590723], [1.784763, 7.437553, 6.763496], [1.79009, 5.093521, 5.461066], [7.013477, 6.69017, 5.378553]]}}, {"cell": "Σ5(210) tilt boundary with one Ti", "site": "in place of one Cu, 0.4 Å from site 2, 15 neighbours at 2.51–3.20 Å and the next at 3.59", "energy_from_the_grain_eV": -0.507, "dft_version": "0.2.0", "k_mesh": [5, 4, 2], "energy_eV": -579414.7344646362, "stress_GPa": [[1.0463, -0.0061, -0.0874], [-0.0061, 1.4118, 0.6218], [-0.0874, 0.6218, 0.125]], "total_site_moment_bohr_magnetons": 0.0, "start_made_by": "relaxation in the learned potential PET-OMat", "start_angstrom": {"symbols": ["Cu", "Cu", "Cu", "Cu", "Cu", "Cu", "Cu", "Cu", "Cu", "Cu", "Cu", "Cu", "Cu", "Cu", "Cu", "Cu", "Cu", "Cu", "Cu", "Cu", "Cu", "Cu", "Cu", "Cu", "Cu", "Cu", "Cu", "Cu", "Cu", "Cu", "Cu", "Cu", "Cu", "Cu", "Cu", "Cu", "Cu", "Cu", "Cu", "Cu", "Cu", "Cu", "Cu", "Cu", "Cu", "Cu", "Cu", "Cu", "Cu", "Cu", "Cu", "Cu", "Ti", "Cu", "Cu", "Cu", "Cu", "Cu", "Cu", "Cu", "Cu", "Cu", "Cu", "Cu", "Cu", "Cu", "Cu", "Cu", "Cu", "Cu", "Cu", "Cu", "Cu", "Cu", "Cu", "Cu", "Cu", "Cu", "Cu", "Cu", "Cu", "Cu", "Cu", "Cu", "Cu", "Cu", "Cu", "Cu"], "cell": [[7.1536, 0.0, 0.0], [0.0, 7.997968, 0.0], [1.758593, 0.866447, 18.300013]], "positions": [[3.562432, 0.983391, 14.144159], [5.345757, 2.636311, 15.246255], [3.555132, 4.231681, 15.814002], [3.554983, 1.808529, 16.699146], [5.344389, 3.454974, 17.50555], [7.161863, 0.20019, 0.067663], [1.79924, 1.763991, 0.793424], [3.584325, 3.454098, 1.528114], [3.581856, 0.930344, 2.583199], [1.922021, 2.651428, 3.020968], [1.850289, 7.843285, 4.248076], [5.35549, 2.392407, 12.988875], [3.566561, 3.980169, 12.503973], [3.567177, 1.534961, 11.568619], [5.358226, 3.165298, 10.726754], [1.780707, 0.737879, 9.982759], [3.570576, 2.329011, 9.152484], [5.360924, 3.914805, 8.344195], [1.778929, 1.501419, 7.57696], [3.572881, 3.121228, 6.720267], [3.574841, 0.689934, 5.915152], [1.774962, 2.235527, 5.255476], [5.35155, 4.98237, 14.145624], [7.132654, 6.649017, 15.258365], [5.345903, 8.237474, 15.833787], [5.34518, 5.803668, 16.684687], [7.137611, 7.469124, 17.538703], [1.781788, 4.183916, -0.01213], [3.584857, 5.775436, 0.749639], [5.371657, 7.414595, 1.648291], [5.378387, 4.988882, 2.497894], [3.583199, 6.489545, 3.056462], [3.581008, 4.048349, 4.21345], [7.143778, 6.394555, 12.999466], [5.356002, 7.97987, 12.496727], [5.35636, 5.53106, 11.579864], [7.14639, 7.165635, 10.733521], [3.570056, 4.730244, 9.994918], [5.361068, 6.322178, 9.173564], [7.148561, 7.922887, 8.346947], [3.572023, 5.485459, 7.612694], [5.368065, 7.116701, 6.774086], [5.376231, 4.669249, 5.889251], [3.575721, 6.271679, 5.349313], [7.141345, 0.984001, 14.144838], [1.768944, 2.641259, 15.254274], [7.138271, 4.232133, 15.81406], [7.135324, 1.808064, 16.69843], [1.767782, 3.452038, 17.535481], [3.585493, 0.187937, 0.026058], [5.370827, 1.763743, 0.793214], [7.160855, 3.415806, 1.625325], [7.160553, 1.064283, 2.813577], [5.244001, 2.648714, 3.021535], [5.308719, 7.846007, 4.24737], [1.778942, 2.394458, 12.993338], [7.144481, 3.979813, 12.502722], [7.146024, 1.535678, 11.568615], [1.780748, 3.165215, 10.727366], [5.35931, 0.738051, 9.983226], [7.148044, 2.328061, 9.154071], [1.782875, 3.915113, 8.343497], [5.365967, 1.502225, 7.578009], [7.150957, 3.110454, 6.733049], [7.151915, 0.661906, 5.832167], [5.373039, 2.237164, 5.257645], [1.774605, 4.987493, 14.143815], [3.558455, 6.647728, 15.258066], [1.770048, 8.237818, 15.836157], [1.768311, 5.808444, 16.683785], [3.551306, 7.469491, 17.538652], [5.388748, 4.183355, -0.012769], [7.161722, 5.777362, 0.767706], [1.795468, 7.414551, 1.64885], [1.786619, 4.990461, 2.498923], [7.158972, 6.53589, 3.055785], [7.155662, 3.865974, 4.177935], [3.567133, 6.396079, 12.998751], [1.778053, 7.981168, 12.498749], [1.779855, 5.531142, 11.578702], [3.569382, 7.165031, 10.733038], [7.146538, 4.732386, 9.993139], [1.780821, 6.322479, 9.173443], [3.571925, 7.921947, 8.356698], [7.149244, 5.487901, 7.601003], [1.779001, 7.116032, 6.773199], [1.774021, 4.669292, 5.886028], [7.150294, 6.246772, 5.313052]]}, "relaxed_by_dft_angstrom": {"symbols": ["Cu", "Cu", "Cu", "Cu", "Cu", "Cu", "Cu", "Cu", "Cu", "Cu", "Cu", "Cu", "Cu", "Cu", "Cu", "Cu", "Cu", "Cu", "Cu", "Cu", "Cu", "Cu", "Cu", "Cu", "Cu", "Cu", "Cu", "Cu", "Cu", "Cu", "Cu", "Cu", "Cu", "Cu", "Cu", "Cu", "Cu", "Cu", "Cu", "Cu", "Cu", "Cu", "Cu", "Cu", "Cu", "Cu", "Cu", "Cu", "Cu", "Cu", "Cu", "Cu", "Ti", "Cu", "Cu", "Cu", "Cu", "Cu", "Cu", "Cu", "Cu", "Cu", "Cu", "Cu", "Cu", "Cu", "Cu", "Cu", "Cu", "Cu", "Cu", "Cu", "Cu", "Cu", "Cu", "Cu", "Cu", "Cu", "Cu", "Cu", "Cu", "Cu", "Cu", "Cu", "Cu", "Cu", "Cu", "Cu"], "cell": [[7.1536, 0.0, 0.0], [0.0, 7.997968, 0.0], [1.758593, 0.866447, 18.300013]], "positions": [[3.564126, 0.977235, 14.149493], [5.347042, 2.623874, 15.248113], [3.555287, 4.224917, 15.81504], [3.553642, 1.806621, 16.699881], [5.34478, 3.450869, 17.501743], [7.161257, 0.205307, 0.064987], [1.797053, 1.765462, 0.794589], [3.583384, 3.452325, 1.514629], [3.580645, 0.929108, 2.569074], [1.933059, 2.666918, 3.018591], [1.856848, 7.824558, 4.266845], [5.354481, 2.397559, 12.992973], [3.565511, 3.980868, 12.486491], [3.568429, 1.535831, 11.571457], [5.358225, 3.164574, 10.725611], [1.781113, 0.739793, 9.983881], [3.571417, 2.330212, 9.150865], [5.361486, 3.916814, 8.342074], [1.780361, 1.507696, 7.574968], [3.572799, 3.121367, 6.713214], [3.57529, 0.695566, 5.920959], [1.762548, 2.232517, 5.245583], [5.35111, 4.976655, 14.143011], [7.130554, 6.644895, 15.258139], [5.346348, 8.231243, 15.854193], [5.345989, 5.799436, 16.684249], [7.139212, 7.468252, 17.542783], [1.778545, 4.179737, -0.023566], [3.58473, 5.774931, 0.746277], [5.375032, 7.414205, 1.651482], [5.368685, 4.991448, 2.466886], [3.582351, 6.488452, 3.060573], [3.579943, 4.054534, 4.220922], [7.145087, 6.39412, 13.001227], [5.356828, 7.980755, 12.492477], [5.356062, 5.53316, 11.58064], [7.146616, 7.165085, 10.735066], [3.570177, 4.730104, 9.993996], [5.362002, 6.324936, 9.174027], [7.149618, 7.9277, 8.350099], [3.57259, 5.488819, 7.616057], [5.366423, 7.120769, 6.777516], [5.376924, 4.671582, 5.900692], [3.576285, 6.271098, 5.355009], [7.139024, 0.979114, 14.146975], [1.768534, 2.634507, 15.252072], [7.138698, 4.226699, 15.815675], [7.13704, 1.806128, 16.699661], [1.767698, 3.450422, 17.532672], [3.585121, 0.188712, 0.030614], [5.372237, 1.765416, 0.793616], [7.159785, 3.421113, 1.624731], [7.160189, 1.069019, 2.861028], [5.230819, 2.663845, 3.019446], [5.299861, 7.82951, 4.264434], [1.780519, 2.395577, 12.994558], [7.146201, 3.978497, 12.486294], [7.145417, 1.537002, 11.570924], [1.781529, 3.162882, 10.723667], [5.359503, 0.738713, 9.986144], [7.147612, 2.329547, 9.152732], [1.782509, 3.916575, 8.340805], [5.365063, 1.507759, 7.577668], [7.151596, 3.11397, 6.730063], [7.151414, 0.663737, 5.848988], [5.38591, 2.23518, 5.248907], [1.775752, 4.985146, 14.141279], [3.561363, 6.641098, 15.25919], [1.770166, 8.23327, 15.844341], [1.76787, 5.809569, 16.676048], [3.550045, 7.468446, 17.542466], [5.391913, 4.179712, -0.0217], [7.161201, 5.779511, 0.763318], [1.790938, 7.413224, 1.650616], [1.79609, 4.992899, 2.467113], [7.158877, 6.510628, 3.061236], [7.15439, 3.884611, 4.173039], [3.566751, 6.398696, 13.000617], [1.777997, 7.981054, 12.487329], [1.7808, 5.532585, 11.577314], [3.570048, 7.165393, 10.732134], [7.146958, 4.73264, 9.992675], [1.780445, 6.324826, 9.173064], [3.57111, 7.926445, 8.355817], [7.14945, 5.494386, 7.602275], [1.780977, 7.118742, 6.776537], [1.772721, 4.671962, 5.896169], [7.150175, 6.253002, 5.3164]]}}, {"cell": "Σ5(210) tilt boundary with one Ti", "site": "in place of one Cu, 0.0 Å from site 3, 12 neighbours at 2.63–2.75 Å and the next at 3.45", "energy_from_the_grain_eV": -0.482, "dft_version": "0.2.0", "k_mesh": [5, 4, 2], "energy_eV": -579414.6909773392, "stress_GPa": [[1.1042, -0.0005, -0.0753], [-0.0005, 1.799, 0.0462], [-0.0753, 0.0462, -0.6624]], "total_site_moment_bohr_magnetons": 0.0, "start_made_by": "relaxation in the learned potential PET-OMat", "start_angstrom": {"symbols": ["Cu", "Cu", "Cu", "Cu", "Cu", "Cu", "Cu", "Cu", "Cu", "Cu", "Cu", "Cu", "Cu", "Cu", "Cu", "Cu", "Cu", "Cu", "Cu", "Cu", "Cu", "Cu", "Cu", "Cu", "Cu", "Cu", "Cu", "Cu", "Cu", "Cu", "Cu", "Cu", "Cu", "Cu", "Cu", "Cu", "Cu", "Cu", "Cu", "Cu", "Cu", "Cu", "Cu", "Cu", "Cu", "Cu", "Cu", "Cu", "Cu", "Cu", "Cu", "Cu", "Cu", "Cu", "Cu", "Cu", "Cu", "Cu", "Cu", "Cu", "Cu", "Cu", "Cu", "Cu", "Cu", "Cu", "Cu", "Cu", "Cu", "Cu", "Cu", "Cu", "Cu", "Cu", "Cu", "Cu", "Ti", "Cu", "Cu", "Cu", "Cu", "Cu", "Cu", "Cu", "Cu", "Cu", "Cu", "Cu"], "cell": [[7.1536, 0.0, 0.0], [0.0, 7.997968, 0.0], [1.758593, 0.866447, 18.300013]], "positions": [[3.56562, 0.943702, 14.141411], [5.346575, 2.502999, 15.268438], [3.557474, 4.092437, 15.791026], [3.553059, 1.65952, 16.691874], [5.344571, 3.303241, 17.528107], [7.162255, 0.027353, 0.020926], [1.793298, 1.602997, 0.77535], [3.583813, 3.246743, 1.587145], [3.582153, 0.784697, 2.476647], [1.836496, 2.396946, 3.052021], [1.806026, 7.972783, 4.190777], [5.356032, 2.481346, 13.007356], [3.56745, 4.069731, 12.48214], [3.569042, 1.630751, 11.586847], [5.357998, 3.273578, 10.747633], [1.779438, 0.85487, 9.998886], [3.571131, 2.452799, 9.190051], [5.360621, 4.057009, 8.379984], [1.780565, 1.639009, 7.616379], [3.573673, 3.274843, 6.806745], [3.575333, 0.813243, 5.90092], [1.831746, 2.425216, 5.344192], [5.352021, 4.945456, 14.136344], [7.133648, 6.510785, 15.268615], [5.34546, 8.09441, 15.815643], [5.345321, 5.65569, 16.682907], [7.140785, 7.311557, 17.537354], [1.79685, 4.017419, -0.019918], [3.584614, 5.615873, 0.75019], [5.379076, 7.251312, 1.626275], [5.351452, 4.811379, 2.453998], [3.583418, 6.392934, 3.053186], [3.578632, 3.992088, 4.191048], [7.144633, 6.479794, 13.004274], [5.354765, 8.067033, 12.482142], [5.356971, 5.63477, 11.581492], [7.14668, 7.275477, 10.739989], [3.570304, 4.855799, 10.000705], [5.36462, 6.462239, 9.177433], [7.148703, 8.061912, 8.347683], [3.572404, 5.655067, 7.633154], [5.369888, 7.280617, 6.762515], [5.340991, 4.844486, 5.921314], [3.573635, 6.42498, 5.33254], [7.137664, 0.940989, 14.14445], [1.768602, 2.501448, 15.26116], [7.135841, 4.093316, 15.79073], [7.137509, 1.658923, 16.692162], [1.767239, 3.303161, 17.521674], [3.585212, 0.026159, 0.003116], [5.375846, 1.60216, 0.775456], [7.16025, 3.245079, 1.607067], [7.159908, 0.841261, 2.545244], [5.329154, 2.395158, 3.051451], [5.351379, 7.972523, 4.190572], [1.779714, 2.481278, 13.002396], [7.144111, 4.069148, 12.477648], [7.144712, 1.628531, 11.592987], [1.780986, 3.274216, 10.74556], [5.360838, 0.854597, 9.99875], [7.147277, 2.45145, 9.195742], [1.783002, 4.057421, 8.379527], [5.363618, 1.638539, 7.615717], [7.150441, 3.27417, 6.784609], [7.151496, 0.872929, 5.830169], [5.317966, 2.426498, 5.343835], [1.77419, 4.9457, 14.137594], [3.557684, 6.509332, 15.268687], [1.770534, 8.094926, 15.806461], [1.768202, 5.657013, 16.686214], [3.547971, 7.311538, 17.537416], [5.373405, 4.017665, -0.019786], [7.161633, 5.599253, 0.771275], [1.788618, 7.251655, 1.626163], [1.814211, 4.81167, 2.454011], [7.160366, 6.394815, 3.052512], [7.155353, 3.917289, 4.195679], [3.567596, 6.480557, 13.004227], [1.779711, 8.067347, 12.482933], [1.780047, 5.63399, 11.581975], [3.56944, 7.274337, 10.738237], [7.146585, 4.855972, 9.996282], [1.777305, 6.462008, 9.177412], [3.571809, 8.063265, 8.361623], [7.148933, 5.640055, 7.613247], [1.776917, 7.281719, 6.762278], [1.808177, 4.843614, 5.9214], [7.151504, 6.424114, 5.332115]]}, "relaxed_by_dft_angstrom": {"symbols": ["Cu", "Cu", "Cu", "Cu", "Cu", "Cu", "Cu", "Cu", "Cu", "Cu", "Cu", "Cu", "Cu", "Cu", "Cu", "Cu", "Cu", "Cu", "Cu", "Cu", "Cu", "Cu", "Cu", "Cu", "Cu", "Cu", "Cu", "Cu", "Cu", "Cu", "Cu", "Cu", "Cu", "Cu", "Cu", "Cu", "Cu", "Cu", "Cu", "Cu", "Cu", "Cu", "Cu", "Cu", "Cu", "Cu", "Cu", "Cu", "Cu", "Cu", "Cu", "Cu", "Cu", "Cu", "Cu", "Cu", "Cu", "Cu", "Cu", "Cu", "Cu", "Cu", "Cu", "Cu", "Cu", "Cu", "Cu", "Cu", "Cu", "Cu", "Cu", "Cu", "Cu", "Cu", "Cu", "Cu", "Ti", "Cu", "Cu", "Cu", "Cu", "Cu", "Cu", "Cu", "Cu", "Cu", "Cu", "Cu"], "cell": [[7.1536, 0.0, 0.0], [0.0, 7.997968, 0.0], [1.758593, 0.866447, 18.300013]], "positions": [[3.564069, 0.936434, 14.140597], [5.344732, 2.500503, 15.266379], [3.55642, 4.089251, 15.81067], [3.552221, 1.657834, 16.691672], [5.344698, 3.300737, 17.529586], [7.161436, 0.029786, 0.022352], [1.795002, 1.605613, 0.777807], [3.583122, 3.253392, 1.584039], [3.581728, 0.782704, 2.459627], [1.845822, 2.397461, 3.053089], [1.808099, 7.978213, 4.190806], [5.355856, 2.476998, 13.00827], [3.568093, 4.065212, 12.465293], [3.570258, 1.629882, 11.589183], [5.361021, 3.271039, 10.746516], [1.779246, 0.854878, 10.000104], [3.571468, 2.453381, 9.188982], [5.361708, 4.058826, 8.381958], [1.784634, 1.640951, 7.615751], [3.573652, 3.282659, 6.809328], [3.574338, 0.809343, 5.914729], [1.840094, 2.423985, 5.347265], [5.349176, 4.934469, 14.137246], [7.133646, 6.507068, 15.263973], [5.346113, 8.092181, 15.824431], [5.346332, 5.654069, 16.680884], [7.141461, 7.311629, 17.533894], [1.795953, 4.018857, -0.02214], [3.584468, 5.619113, 0.74591], [5.379089, 7.25103, 1.624867], [5.349956, 4.815356, 2.431759], [3.583804, 6.395264, 3.054227], [3.578606, 4.004765, 4.191964], [7.147459, 6.47225, 13.003653], [5.356466, 8.062044, 12.47787], [5.357335, 5.634941, 11.585465], [7.146453, 7.275386, 10.73965], [3.572187, 4.855944, 10.000194], [5.365544, 6.465185, 9.178477], [7.148913, 8.06521, 8.343513], [3.572881, 5.65947, 7.636984], [5.3702, 7.279856, 6.76114], [5.341232, 4.846352, 5.939286], [3.573498, 6.422164, 5.33093], [7.138626, 0.938187, 14.143885], [1.770553, 2.498772, 15.256223], [7.136847, 4.089283, 15.799796], [7.138406, 1.660011, 16.690784], [1.767212, 3.299587, 17.519266], [3.584856, 0.026804, 0.002945], [5.373494, 1.605532, 0.778185], [7.159432, 3.245095, 1.598936], [7.158773, 0.852351, 2.534008], [5.317793, 2.39772, 3.053294], [5.347884, 7.979161, 4.190759], [1.780871, 2.475833, 13.00061], [7.144136, 4.063507, 12.468666], [7.144279, 1.626238, 11.59756], [1.779366, 3.271278, 10.743702], [5.361887, 0.854265, 10.001345], [7.148254, 2.449958, 9.197632], [1.782521, 4.059814, 8.383624], [5.360578, 1.64106, 7.616878], [7.151296, 3.271541, 6.79503], [7.152073, 0.880386, 5.839943], [5.309567, 2.423793, 5.347719], [1.776795, 4.935017, 14.136706], [3.558399, 6.504118, 15.265374], [1.770518, 8.092954, 15.818242], [1.767797, 5.65881, 16.68457], [3.547823, 7.310778, 17.535138], [5.374051, 4.017621, -0.026152], [7.160536, 5.601335, 0.773091], [1.787611, 7.250146, 1.62532], [1.814369, 4.815594, 2.437569], [7.158369, 6.406189, 3.052889], [7.154908, 3.920358, 4.198418], [3.56568, 6.47605, 13.003695], [1.778759, 8.062558, 12.47173], [1.780247, 5.631024, 11.581266], [3.570022, 7.273447, 10.738351], [7.145278, 4.858671, 9.997937], [1.776545, 6.464179, 9.179181], [3.572115, 8.064746, 8.360127], [7.149349, 5.641696, 7.612934], [1.776682, 7.27932, 6.762319], [1.807994, 4.846192, 5.94145], [7.151154, 6.431012, 5.332589]]}}, {"cell": "clean Σ9(221) tilt boundary", "dft_version": "0.2.0", "k_mesh": [4, 4, 2], "energy_eV": -636592.3994712739, "stress_GPa": [[0.9708, -0.0, -0.0], [-0.0, -0.3315, -0.0619], [-0.0, -0.0619, -0.0917]], "total_site_moment_bohr_magnetons": 0.0, "start_made_by": "relaxation in the learned potential PET-OMat", "start_angstrom": {"symbols": ["Cu", "Cu", "Cu", "Cu", "Cu", "Cu", "Cu", "Cu", "Cu", "Cu", "Cu", "Cu", "Cu", "Cu", "Cu", "Cu", "Cu", "Cu", "Cu", "Cu", "Cu", "Cu", "Cu", "Cu", "Cu", "Cu", "Cu", "Cu", "Cu", "Cu", "Cu", "Cu", "Cu", "Cu", "Cu", "Cu", "Cu", "Cu", "Cu", "Cu", "Cu", "Cu", "Cu", "Cu", "Cu", "Cu", "Cu", "Cu", "Cu", "Cu", "Cu", "Cu", "Cu", "Cu", "Cu", "Cu", "Cu", "Cu", "Cu", "Cu", "Cu", "Cu", "Cu", "Cu", "Cu", "Cu", "Cu", "Cu", "Cu", "Cu", "Cu", "Cu", "Cu", "Cu", "Cu", "Cu", "Cu", "Cu", "Cu", "Cu", "Cu", "Cu", "Cu", "Cu", "Cu", "Cu", "Cu", "Cu", "Cu", "Cu", "Cu", "Cu", "Cu", "Cu", "Cu", "Cu"], "cell": [[7.587539, -0.0, -0.0], [-0.0, 7.587539, -0.0], [-0.0, 2.402721, 19.598203]], "positions": [[5.68812, 9.375625, 15.15162], [6.95271, 3.921961, 15.783178], [5.68812, 6.052104, 16.300645], [6.95271, 8.132839, 16.919518], [5.68812, 2.650113, 17.546011], [6.95271, 4.77967, 18.116128], [5.68812, 6.873918, 18.711357], [6.95271, 8.972831, 19.317715], [0.629761, 1.107482, 0.306869], [1.894351, 3.206395, 0.913228], [0.629761, 5.300643, 1.508456], [1.894351, 7.430201, 2.078573], [0.629761, 1.947474, 2.705067], [1.894351, 4.02821, 3.323939], [0.629761, 6.158352, 3.841406], [1.894351, 0.704688, 4.472964], [6.95271, 7.332763, 14.467547], [6.95271, 3.095107, 13.490438], [5.68812, 5.159107, 13.942937], [0.629761, 6.926762, 12.363475], [6.95271, 8.973816, 11.868933], [0.629761, 3.618457, 11.425226], [6.95271, 5.651525, 10.679329], [0.629761, 7.741264, 10.023437], [6.95271, 2.33905, 9.601147], [0.629761, 4.428788, 8.945255], [6.95271, 6.461857, 8.199358], [0.629761, 1.106497, 7.755652], [6.95271, 3.153552, 7.26111], [1.894351, 4.921206, 5.681647], [0.629761, 6.985206, 6.134146], [0.629761, 2.74755, 5.157038], [0.629761, 9.375625, 15.15162], [1.894351, 3.921961, 15.783178], [0.629761, 6.052104, 16.300645], [1.894351, 8.132839, 16.919518], [0.629761, 2.650113, 17.546011], [1.894351, 4.77967, 18.116128], [0.629761, 6.873918, 18.711357], [1.894351, 8.972831, 19.317715], [3.15894, 1.107482, 0.306869], [4.42353, 3.206395, 0.913228], [3.15894, 5.300643, 1.508456], [4.42353, 7.430201, 2.078573], [3.15894, 1.947474, 2.705067], [4.42353, 4.02821, 3.323939], [3.15894, 6.158352, 3.841406], [4.42353, 0.704688, 4.472964], [1.894351, 7.332763, 14.467547], [1.894351, 3.095107, 13.490438], [0.629761, 5.159107, 13.942937], [3.15894, 6.926762, 12.363475], [1.894351, 8.973816, 11.868933], [3.15894, 3.618457, 11.425226], [1.894351, 5.651525, 10.679329], [3.15894, 7.741264, 10.023437], [1.894351, 2.33905, 9.601147], [3.15894, 4.428788, 8.945255], [1.894351, 6.461857, 8.199358], [3.15894, 1.106497, 7.755652], [1.894351, 3.153552, 7.26111], [4.42353, 4.921206, 5.681647], [3.15894, 6.985206, 6.134146], [3.15894, 2.74755, 5.157038], [3.15894, 9.375625, 15.15162], [4.42353, 3.921961, 15.783178], [3.15894, 6.052104, 16.300645], [4.42353, 8.132839, 16.919518], [3.15894, 2.650113, 17.546011], [4.42353, 4.77967, 18.116128], [3.15894, 6.873918, 18.711357], [4.42353, 8.972831, 19.317715], [5.68812, 1.107482, 0.306869], [6.95271, 3.206395, 0.913228], [5.68812, 5.300643, 1.508456], [6.95271, 7.430201, 2.078573], [5.68812, 1.947474, 2.705067], [6.95271, 4.02821, 3.323939], [5.68812, 6.158352, 3.841406], [6.95271, 0.704688, 4.472964], [4.42353, 7.332763, 14.467547], [4.42353, 3.095107, 13.490438], [3.15894, 5.159107, 13.942937], [5.68812, 6.926762, 12.363475], [4.42353, 8.973816, 11.868933], [5.68812, 3.618457, 11.425226], [4.42353, 5.651525, 10.679329], [5.68812, 7.741264, 10.023437], [4.42353, 2.33905, 9.601147], [5.68812, 4.428788, 8.945255], [4.42353, 6.461857, 8.199358], [5.68812, 1.106497, 7.755652], [4.42353, 3.153552, 7.26111], [6.95271, 4.921206, 5.681647], [5.68812, 6.985206, 6.134146], [5.68812, 2.74755, 5.157038]]}, "relaxed_by_dft_angstrom": {"symbols": ["Cu", "Cu", "Cu", "Cu", "Cu", "Cu", "Cu", "Cu", "Cu", "Cu", "Cu", "Cu", "Cu", "Cu", "Cu", "Cu", "Cu", "Cu", "Cu", "Cu", "Cu", "Cu", "Cu", "Cu", "Cu", "Cu", "Cu", "Cu", "Cu", "Cu", "Cu", "Cu", "Cu", "Cu", "Cu", "Cu", "Cu", "Cu", "Cu", "Cu", "Cu", "Cu", "Cu", "Cu", "Cu", "Cu", "Cu", "Cu", "Cu", "Cu", "Cu", "Cu", "Cu", "Cu", "Cu", "Cu", "Cu", "Cu", "Cu", "Cu", "Cu", "Cu", "Cu", "Cu", "Cu", "Cu", "Cu", "Cu", "Cu", "Cu", "Cu", "Cu", "Cu", "Cu", "Cu", "Cu", "Cu", "Cu", "Cu", "Cu", "Cu", "Cu", "Cu", "Cu", "Cu", "Cu", "Cu", "Cu", "Cu", "Cu", "Cu", "Cu", "Cu", "Cu", "Cu", "Cu"], "cell": [[7.587539, 0.0, 0.0], [0.0, 7.587539, 0.0], [0.0, 2.402721, 19.598203]], "positions": [[5.68812, 9.375625, 15.15162], [6.95271, 3.921961, 15.783178], [5.68812, 6.052104, 16.300645], [6.95271, 8.132839, 16.919518], [5.68812, 2.650113, 17.546011], [6.95271, 4.77967, 18.116128], [5.68812, 6.873918, 18.711357], [6.95271, 8.972831, 19.317715], [0.629761, 1.107482, 0.306869], [1.894351, 3.206395, 0.913228], [0.629761, 5.300643, 1.508456], [1.894351, 7.430201, 2.078573], [0.629761, 1.947474, 2.705067], [1.894351, 4.02821, 3.323939], [0.629761, 6.158352, 3.841406], [1.894351, 0.704688, 4.472964], [6.95271, 7.332763, 14.467547], [6.95271, 3.095107, 13.490438], [5.68812, 5.159107, 13.942937], [0.629761, 6.926762, 12.363475], [6.95271, 8.973816, 11.868933], [0.629761, 3.618457, 11.425226], [6.95271, 5.651525, 10.679329], [0.629761, 7.741264, 10.023437], [6.95271, 2.33905, 9.601147], [0.629761, 4.428788, 8.945255], [6.95271, 6.461857, 8.199358], [0.629761, 1.106497, 7.755652], [6.95271, 3.153552, 7.26111], [1.894351, 4.921206, 5.681647], [0.629761, 6.985206, 6.134146], [0.629761, 2.74755, 5.157038], [0.629761, 9.375625, 15.15162], [1.894351, 3.921961, 15.783178], [0.629761, 6.052104, 16.300645], [1.894351, 8.132839, 16.919518], [0.629761, 2.650113, 17.546011], [1.894351, 4.77967, 18.116128], [0.629761, 6.873918, 18.711357], [1.894351, 8.972831, 19.317715], [3.15894, 1.107482, 0.306869], [4.42353, 3.206395, 0.913228], [3.15894, 5.300643, 1.508456], [4.42353, 7.430201, 2.078573], [3.15894, 1.947474, 2.705067], [4.42353, 4.02821, 3.323939], [3.15894, 6.158352, 3.841406], [4.42353, 0.704688, 4.472964], [1.894351, 7.332763, 14.467547], [1.894351, 3.095107, 13.490438], [0.629761, 5.159107, 13.942937], [3.15894, 6.926762, 12.363475], [1.894351, 8.973816, 11.868933], [3.15894, 3.618457, 11.425226], [1.894351, 5.651525, 10.679329], [3.15894, 7.741264, 10.023437], [1.894351, 2.33905, 9.601147], [3.15894, 4.428788, 8.945255], [1.894351, 6.461857, 8.199358], [3.15894, 1.106497, 7.755652], [1.894351, 3.153552, 7.26111], [4.42353, 4.921206, 5.681647], [3.15894, 6.985206, 6.134146], [3.15894, 2.74755, 5.157038], [3.15894, 9.375625, 15.15162], [4.42353, 3.921961, 15.783178], [3.15894, 6.052104, 16.300645], [4.42353, 8.132839, 16.919518], [3.15894, 2.650113, 17.546011], [4.42353, 4.77967, 18.116128], [3.15894, 6.873918, 18.711357], [4.42353, 8.972831, 19.317715], [5.68812, 1.107482, 0.306869], [6.95271, 3.206395, 0.913228], [5.68812, 5.300643, 1.508456], [6.95271, 7.430201, 2.078573], [5.68812, 1.947474, 2.705067], [6.95271, 4.02821, 3.323939], [5.68812, 6.158352, 3.841406], [6.95271, 0.704688, 4.472964], [4.42353, 7.332763, 14.467547], [4.42353, 3.095107, 13.490438], [3.15894, 5.159107, 13.942937], [5.68812, 6.926762, 12.363475], [4.42353, 8.973816, 11.868933], [5.68812, 3.618457, 11.425226], [4.42353, 5.651525, 10.679329], [5.68812, 7.741264, 10.023437], [4.42353, 2.33905, 9.601147], [5.68812, 4.428788, 8.945255], [4.42353, 6.461857, 8.199358], [5.68812, 1.106497, 7.755652], [4.42353, 3.153552, 7.26111], [6.95271, 4.921206, 5.681647], [5.68812, 6.985206, 6.134146], [5.68812, 2.74755, 5.157038]]}}, {"cell": "Σ9(221) tilt boundary with one Ti", "site": "in place of one Cu, 0.4 Å from site 3, with like sites only 2.53 Å apart, 11 neighbours at 2.40–2.76 Å and the next at 3.17, +0.4 µB", "energy_from_the_grain_eV": -0.217, "dft_version": "0.2.0", "k_mesh": [4, 4, 2], "energy_eV": -632465.6140230647, "stress_GPa": [[0.4374, -0.0, -0.0], [-0.0, -1.0376, -0.2339], [-0.0, -0.2339, -0.6987]], "total_site_moment_bohr_magnetons": 0.47, "start_made_by": "relaxation in the learned potential PET-OMat", "start_angstrom": {"symbols": ["Cu", "Cu", "Cu", "Cu", "Cu", "Cu", "Cu", "Cu", "Cu", "Cu", "Cu", "Cu", "Cu", "Cu", "Cu", "Cu", "Cu", "Cu", "Cu", "Cu", "Cu", "Cu", "Cu", "Cu", "Cu", "Cu", "Cu", "Cu", "Cu", "Cu", "Cu", "Cu", "Cu", "Cu", "Cu", "Cu", "Cu", "Cu", "Cu", "Cu", "Cu", "Cu", "Cu", "Cu", "Cu", "Cu", "Cu", "Cu", "Cu", "Cu", "Cu", "Cu", "Cu", "Cu", "Cu", "Cu", "Cu", "Cu", "Cu", "Cu", "Cu", "Cu", "Cu", "Cu", "Cu", "Cu", "Cu", "Cu", "Cu", "Cu", "Cu", "Cu", "Cu", "Cu", "Cu", "Cu", "Cu", "Cu", "Cu", "Cu", "Cu", "Cu", "Cu", "Cu", "Ti", "Cu", "Cu", "Cu", "Cu", "Cu", "Cu", "Cu", "Cu", "Cu", "Cu", "Cu"], "cell": [[7.587539, 0.0, 0.0], [0.0, 7.587539, 0.0], [0.0, 2.402721, 19.598203]], "positions": [[5.66488, 9.407733, 15.10941], [6.958328, 3.928821, 15.80812], [5.694173, 6.093591, 16.354388], [6.951996, 8.174396, 16.901728], [5.691438, 2.669198, 17.560769], [6.958263, 4.803436, 18.130898], [5.690567, 6.911539, 18.722157], [6.955033, 8.995889, 19.323563], [0.630705, 1.126615, 0.317431], [1.894693, 3.233456, 0.912922], [0.630705, 5.323812, 1.508288], [1.895286, 7.447331, 2.088474], [0.630705, 1.969684, 2.698546], [1.894853, 4.055496, 3.320345], [0.630705, 6.168984, 3.848327], [1.895077, 0.724755, 4.470125], [6.962253, 7.392047, 14.42824], [6.936282, 3.122715, 13.471195], [5.728419, 5.213879, 14.079959], [0.630705, 6.828339, 12.318828], [6.974501, 8.920326, 11.903943], [0.630705, 3.608492, 11.414026], [6.96397, 5.608484, 10.585656], [0.630705, 7.71403, 10.01433], [6.952196, 2.311668, 9.620768], [0.630705, 4.369672, 8.877769], [6.953516, 6.424276, 8.171128], [0.630705, 1.070775, 7.782733], [6.950014, 3.080224, 7.227109], [1.895038, 4.926938, 5.712624], [0.630705, 7.000565, 6.12027], [0.630705, 2.773631, 5.124504], [0.630705, 9.421916, 15.144447], [1.890621, 3.928821, 15.80812], [0.630705, 6.092832, 16.29521], [1.896953, 8.174396, 16.901728], [0.630705, 2.670101, 17.558841], [1.890686, 4.803436, 18.130898], [0.630705, 6.905599, 18.702949], [1.893916, 8.995889, 19.323563], [3.158077, 1.128716, 0.321837], [4.424474, 3.236857, 0.924903], [3.15962, 5.326926, 1.515779], [4.424474, 7.44834, 2.090653], [3.159379, 1.970403, 2.702477], [4.424474, 4.056934, 3.327127], [3.159362, 6.171627, 3.855809], [4.424474, 0.724696, 4.470261], [1.886696, 7.392047, 14.42824], [1.912667, 3.122715, 13.471195], [0.630705, 5.162628, 13.984426], [3.127589, 6.773086, 12.340395], [1.874448, 8.920326, 11.903943], [3.159056, 3.600088, 11.410377], [1.884978, 5.608484, 10.585656], [3.166142, 7.723423, 10.070724], [1.896753, 2.311668, 9.620768], [3.164759, 4.372311, 8.884947], [1.895433, 6.424276, 8.171128], [3.160037, 1.065236, 7.808132], [1.898934, 3.080224, 7.227109], [4.424474, 4.92912, 5.717733], [3.161158, 7.007699, 6.130999], [3.159384, 2.774544, 5.124159], [3.184069, 9.407733, 15.10941], [4.424474, 3.95886, 15.855571], [3.154776, 6.093591, 16.354388], [4.424474, 8.172306, 16.913201], [3.15751, 2.669198, 17.560769], [4.424474, 4.807915, 18.159021], [3.158382, 6.911539, 18.722157], [4.424474, 9.000143, 19.327857], [5.690872, 1.128716, 0.321837], [6.954256, 3.233456, 0.912922], [5.689329, 5.326926, 1.515779], [6.953663, 7.447331, 2.088474], [5.68957, 1.970403, 2.702477], [6.954096, 4.055496, 3.320345], [5.689587, 6.171627, 3.855809], [6.953871, 0.724755, 4.470125], [4.424474, 7.333637, 14.447268], [4.424474, 3.302347, 13.530324], [3.120529, 5.213879, 14.079959], [5.72136, 6.773086, 12.340395], [4.424474, 8.920224, 12.159443], [5.689893, 3.600088, 11.410377], [4.424474, 5.602571, 10.608387], [5.682806, 7.723423, 10.070724], [4.424474, 2.294514, 9.650992], [5.684189, 4.372311, 8.884947], [4.424474, 6.435913, 8.189945], [5.688912, 1.065236, 7.808132], [4.424474, 3.076521, 7.226902], [6.953911, 4.926938, 5.712624], [5.687791, 7.007699, 6.130999], [5.689565, 2.774544, 5.124159]]}, "relaxed_by_dft_angstrom": {"symbols": ["Cu", "Cu", "Cu", "Cu", "Cu", "Cu", "Cu", "Cu", "Cu", "Cu", "Cu", "Cu", "Cu", "Cu", "Cu", "Cu", "Cu", "Cu", "Cu", "Cu", "Cu", "Cu", "Cu", "Cu", "Cu", "Cu", "Cu", "Cu", "Cu", "Cu", "Cu", "Cu", "Cu", "Cu", "Cu", "Cu", "Cu", "Cu", "Cu", "Cu", "Cu", "Cu", "Cu", "Cu", "Cu", "Cu", "Cu", "Cu", "Cu", "Cu", "Cu", "Cu", "Cu", "Cu", "Cu", "Cu", "Cu", "Cu", "Cu", "Cu", "Cu", "Cu", "Cu", "Cu", "Cu", "Cu", "Cu", "Cu", "Cu", "Cu", "Cu", "Cu", "Cu", "Cu", "Cu", "Cu", "Cu", "Cu", "Cu", "Cu", "Cu", "Cu", "Cu", "Cu", "Ti", "Cu", "Cu", "Cu", "Cu", "Cu", "Cu", "Cu", "Cu", "Cu", "Cu", "Cu"], "cell": [[7.587539, 0.0, 0.0], [0.0, 7.587539, 0.0], [0.0, 2.402721, 19.598203]], "positions": [[5.660733, 9.417826, 15.104671], [6.958033, 3.927921, 15.80712], [5.694806, 6.09534, 16.36075], [6.952579, 8.179932, 16.898244], [5.692158, 2.669551, 17.559328], [6.959361, 4.805203, 18.131227], [5.690585, 6.914624, 18.719689], [6.95552, 8.997349, 19.324599], [0.630705, 1.124357, 0.312704], [1.895516, 3.232496, 0.912229], [0.630705, 5.321375, 1.505355], [1.895176, 7.445647, 2.09002], [0.630705, 1.966029, 2.69427], [1.89434, 4.054543, 3.316814], [0.630705, 6.167591, 3.847245], [1.89439, 0.718706, 4.467809], [6.959581, 7.402154, 14.428049], [6.931757, 3.126841, 13.461748], [5.733514, 5.22485, 14.096782], [0.630705, 6.82694, 12.316288], [6.983684, 8.925603, 11.884912], [0.630705, 3.609984, 11.400835], [6.964545, 5.607021, 10.580205], [0.630705, 7.715002, 10.012729], [6.953495, 2.307847, 9.610617], [0.630705, 4.368172, 8.870979], [6.952457, 6.425926, 8.180316], [0.630705, 1.064174, 7.779473], [6.9503, 3.073942, 7.222985], [1.894217, 4.921115, 5.702521], [0.630705, 6.989476, 6.122855], [0.630705, 2.772983, 5.114813], [0.630705, 9.431585, 15.139869], [1.890916, 3.927921, 15.80712], [0.630705, 6.094646, 16.288705], [1.89637, 8.179932, 16.898244], [0.630705, 2.670563, 17.553941], [1.889588, 4.805203, 18.131227], [0.630705, 6.907011, 18.699922], [1.893428, 8.997349, 19.324599], [3.157347, 1.127428, 0.321395], [4.424474, 3.236391, 0.926739], [3.15977, 5.326311, 1.514709], [4.424474, 7.447342, 2.092862], [3.159357, 1.967168, 2.704389], [4.424474, 4.057291, 3.326474], [3.159907, 6.170441, 3.861076], [4.424474, 0.719237, 4.470294], [1.889368, 7.402154, 14.428049], [1.917192, 3.126841, 13.461748], [0.630705, 5.166447, 13.988407], [3.116848, 6.762349, 12.34283], [1.865264, 8.925603, 11.884912], [3.15558, 3.599405, 11.394304], [1.884403, 5.607021, 10.580205], [3.166512, 7.721085, 10.080164], [1.895453, 2.307847, 9.610617], [3.166432, 4.367877, 8.883351], [1.896492, 6.425926, 8.180316], [3.161304, 1.058784, 7.822124], [1.898648, 3.073942, 7.222985], [4.424474, 4.922657, 5.715925], [3.161303, 7.00381, 6.137739], [3.160151, 2.775864, 5.117328], [3.188215, 9.417826, 15.104671], [4.424474, 3.965189, 15.859061], [3.154143, 6.09534, 16.36075], [4.424474, 8.177901, 16.91209], [3.156791, 2.669551, 17.559328], [4.424474, 4.807518, 18.164257], [3.158364, 6.914624, 18.719689], [4.424474, 9.00194, 19.328535], [5.691602, 1.127428, 0.321395], [6.953432, 3.232496, 0.912229], [5.689179, 5.326311, 1.514709], [6.953772, 7.445647, 2.09002], [5.689592, 1.967168, 2.704389], [6.954608, 4.054543, 3.316814], [5.689042, 6.170441, 3.861076], [6.954558, 0.718706, 4.467809], [4.424474, 7.328985, 14.46409], [4.424474, 3.341583, 13.531164], [3.115435, 5.22485, 14.096782], [5.732101, 6.762349, 12.34283], [4.424474, 8.916948, 12.230985], [5.693369, 3.599405, 11.394304], [4.424474, 5.601347, 10.610982], [5.682437, 7.721085, 10.080164], [4.424474, 2.291426, 9.65443], [5.682517, 4.367877, 8.883351], [4.424474, 6.441478, 8.204177], [5.687644, 1.058784, 7.822124], [4.424474, 3.065605, 7.228279], [6.954732, 4.921115, 5.702521], [5.687646, 7.00381, 6.137739], [5.688798, 2.775864, 5.117328]]}}, {"cell": "Σ9(221) tilt boundary with one Ti", "site": "in place of one Cu, 0.1 Å from site 11, with like sites only 2.51 Å apart, 12 neighbours at 2.55–2.63 Å and the next at 3.46", "energy_from_the_grain_eV": -0.079, "dft_version": "0.2.0", "k_mesh": [4, 4, 2], "energy_eV": -632465.4718250606, "stress_GPa": [[0.2946, -0.0, -0.0], [-0.0, -0.9878, -0.2352], [-0.0, -0.2352, -0.8677]], "total_site_moment_bohr_magnetons": 0.0, "start_made_by": "relaxation in the learned potential PET-OMat", "start_angstrom": {"symbols": ["Cu", "Cu", "Cu", "Cu", "Cu", "Cu", "Cu", "Cu", "Cu", "Cu", "Cu", "Cu", "Cu", "Cu", "Cu", "Cu", "Cu", "Cu", "Cu", "Cu", "Cu", "Cu", "Cu", "Cu", "Cu", "Cu", "Cu", "Cu", "Cu", "Cu", "Cu", "Cu", "Cu", "Cu", "Ti", "Cu", "Cu", "Cu", "Cu", "Cu", "Cu", "Cu", "Cu", "Cu", "Cu", "Cu", "Cu", "Cu", "Cu", "Cu", "Cu", "Cu", "Cu", "Cu", "Cu", "Cu", "Cu", "Cu", "Cu", "Cu", "Cu", "Cu", "Cu", "Cu", "Cu", "Cu", "Cu", "Cu", "Cu", "Cu", "Cu", "Cu", "Cu", "Cu", "Cu", "Cu", "Cu", "Cu", "Cu", "Cu", "Cu", "Cu", "Cu", "Cu", "Cu", "Cu", "Cu", "Cu", "Cu", "Cu", "Cu", "Cu", "Cu", "Cu", "Cu", "Cu"], "cell": [[7.587539, 0.0, 0.0], [0.0, 7.587539, 0.0], [0.0, 2.402721, 19.598203]], "positions": [[5.672943, 9.375892, 15.163784], [6.941344, 3.904006, 15.781032], [5.67862, 6.074177, 16.303767], [6.93642, 8.175902, 16.939214], [5.677408, 2.681682, 17.572953], [6.945944, 4.7901, 18.133644], [5.692451, 6.892666, 18.723688], [6.954466, 8.996313, 19.338357], [0.630705, 1.12684, 0.330627], [1.895183, 3.2225, 0.929424], [0.630705, 5.318654, 1.535509], [1.895526, 7.441821, 2.096712], [0.630705, 1.959643, 2.720151], [1.895545, 4.040582, 3.335279], [0.630705, 6.168508, 3.861143], [1.895388, 0.713079, 4.485701], [6.939697, 7.383637, 14.411737], [6.949824, 3.065902, 13.489934], [5.698729, 5.160086, 13.957665], [0.630705, 6.924634, 12.337207], [6.945803, 8.960936, 11.858056], [0.630705, 3.599435, 11.420025], [6.956835, 5.632862, 10.667055], [0.630705, 7.73265, 10.01524], [6.952615, 2.332247, 9.597872], [0.630705, 4.416114, 8.932671], [6.952924, 6.450145, 8.197168], [0.630705, 1.101234, 7.76065], [6.953362, 3.139786, 7.256053], [1.895167, 4.926086, 5.697793], [0.630705, 6.989657, 6.142409], [0.630705, 2.756771, 5.157288], [0.630705, 9.374382, 15.169914], [1.907605, 3.904006, 15.781032], [0.630705, 6.078399, 16.246029], [1.912529, 8.175902, 16.939214], [0.630705, 2.676358, 17.566001], [1.903005, 4.7901, 18.133644], [0.630705, 6.899519, 18.732177], [1.894483, 8.996313, 19.338357], [3.166139, 1.117394, 0.337438], [4.424474, 3.221413, 0.926142], [3.159828, 5.31329, 1.520418], [4.424474, 7.434808, 2.105511], [3.159666, 1.959984, 2.719242], [4.424474, 4.040515, 3.336517], [3.158793, 6.163153, 3.856489], [4.424474, 0.714214, 4.484844], [1.909252, 7.383637, 14.411737], [1.899125, 3.065902, 13.489934], [0.630705, 5.136494, 13.871174], [3.16966, 6.893118, 12.338311], [1.903146, 8.960936, 11.858056], [3.160184, 3.612284, 11.430617], [1.892114, 5.632862, 10.667055], [3.160477, 7.730372, 10.021567], [1.896334, 2.332247, 9.597872], [3.158708, 4.413565, 8.933881], [1.896025, 6.450145, 8.197168], [3.160369, 1.099079, 7.764965], [1.895587, 3.139786, 7.256053], [4.424474, 4.924465, 5.702998], [3.160892, 6.990119, 6.139444], [3.160136, 2.756843, 5.158971], [3.176006, 9.375892, 15.163784], [4.424474, 3.930411, 15.797085], [3.170329, 6.074177, 16.303767], [4.424474, 8.155637, 16.936685], [3.171541, 2.681682, 17.572953], [4.424474, 4.805246, 18.138989], [3.156498, 6.892666, 18.723688], [4.424474, 8.986731, 19.334715], [5.68281, 1.117394, 0.337438], [6.953766, 3.2225, 0.929424], [5.689121, 5.31329, 1.520418], [6.953422, 7.441821, 2.096712], [5.689283, 1.959984, 2.719242], [6.953403, 4.040582, 3.335279], [5.690156, 6.163153, 3.856489], [6.953561, 0.713079, 4.485701], [4.424474, 7.332555, 14.447035], [4.424474, 3.100422, 13.499046], [3.15022, 5.160086, 13.957665], [5.679289, 6.893118, 12.338311], [4.424474, 8.958374, 11.892819], [5.688765, 3.612284, 11.430617], [4.424474, 5.62993, 10.65509], [5.688472, 7.730372, 10.021567], [4.424474, 2.32918, 9.61661], [5.690241, 4.413565, 8.933881], [4.424474, 6.451065, 8.198232], [5.68858, 1.099079, 7.764965], [4.424474, 3.135618, 7.261829], [6.953782, 4.926086, 5.697793], [5.688057, 6.990119, 6.139444], [5.688813, 2.756843, 5.158971]]}, "relaxed_by_dft_angstrom": {"symbols": ["Cu", "Cu", "Cu", "Cu", "Cu", "Cu", "Cu", "Cu", "Cu", "Cu", "Cu", "Cu", "Cu", "Cu", "Cu", "Cu", "Cu", "Cu", "Cu", "Cu", "Cu", "Cu", "Cu", "Cu", "Cu", "Cu", "Cu", "Cu", "Cu", "Cu", "Cu", "Cu", "Cu", "Cu", "Ti", "Cu", "Cu", "Cu", "Cu", "Cu", "Cu", "Cu", "Cu", "Cu", "Cu", "Cu", "Cu", "Cu", "Cu", "Cu", "Cu", "Cu", "Cu", "Cu", "Cu", "Cu", "Cu", "Cu", "Cu", "Cu", "Cu", "Cu", "Cu", "Cu", "Cu", "Cu", "Cu", "Cu", "Cu", "Cu", "Cu", "Cu", "Cu", "Cu", "Cu", "Cu", "Cu", "Cu", "Cu", "Cu", "Cu", "Cu", "Cu", "Cu", "Cu", "Cu", "Cu", "Cu", "Cu", "Cu", "Cu", "Cu", "Cu", "Cu", "Cu", "Cu"], "cell": [[7.587539, 0.0, 0.0], [0.0, 7.587539, 0.0], [0.0, 2.402721, 19.598203]], "positions": [[5.672954, 9.379219, 15.162143], [6.936278, 3.900723, 15.779918], [5.669413, 6.076964, 16.312603], [6.930793, 8.184016, 16.941783], [5.677892, 2.683783, 17.57406], [6.941798, 4.78763, 18.138887], [5.695385, 6.895001, 18.722319], [6.956399, 8.997888, 19.340014], [0.630705, 1.128497, 0.32945], [1.8954, 3.22226, 0.928086], [0.630705, 5.315684, 1.535309], [1.895042, 7.438686, 2.096585], [0.630705, 1.953807, 2.721036], [1.894075, 4.040526, 3.328584], [0.630705, 6.171036, 3.863423], [1.89725, 0.707023, 4.485151], [6.936441, 7.393735, 14.404142], [6.9502, 3.074317, 13.487429], [5.702213, 5.167792, 13.978637], [0.630705, 6.921528, 12.329601], [6.945743, 8.963133, 11.858145], [0.630705, 3.601548, 11.412061], [6.955587, 5.632132, 10.655888], [0.630705, 7.737002, 10.017089], [6.952992, 2.332875, 9.595465], [0.630705, 4.413947, 8.925958], [6.952337, 6.453795, 8.205831], [0.630705, 1.096816, 7.765836], [6.952935, 3.132716, 7.25164], [1.894441, 4.92003, 5.686073], [0.630705, 6.983608, 6.147259], [0.630705, 2.758342, 5.147573], [0.630705, 9.378868, 15.176167], [1.912671, 3.900723, 15.779918], [0.630705, 6.085153, 16.242302], [1.918155, 8.184016, 16.941783], [0.630705, 2.680192, 17.562996], [1.90715, 4.78763, 18.138887], [0.630705, 6.901708, 18.73797], [1.89255, 8.997888, 19.340014], [3.165848, 1.113998, 0.337995], [4.424474, 3.217875, 0.928726], [3.161934, 5.312463, 1.516974], [4.424474, 7.433859, 2.110083], [3.157561, 1.957183, 2.717602], [4.424474, 4.041098, 3.333148], [3.157944, 6.161534, 3.857633], [4.424474, 0.711372, 4.482755], [1.912508, 7.393735, 14.404142], [1.898748, 3.074317, 13.487429], [0.630705, 5.138231, 13.863678], [3.171493, 6.884953, 12.338687], [1.903206, 8.963133, 11.858145], [3.160672, 3.610634, 11.421721], [1.893362, 5.632132, 10.655888], [3.159905, 7.733922, 10.031939], [1.895957, 2.332875, 9.595465], [3.159761, 4.409717, 8.928679], [1.896611, 6.453795, 8.205831], [3.161174, 1.0929, 7.776531], [1.896014, 3.132716, 7.25164], [4.424474, 4.918557, 5.694999], [3.163626, 6.98348, 6.144879], [3.159757, 2.760543, 5.147463], [3.175995, 9.379219, 15.162143], [4.424474, 3.928042, 15.80075], [3.179536, 6.076964, 16.312603], [4.424474, 8.162358, 16.938876], [3.171057, 2.683783, 17.57406], [4.424474, 4.810131, 18.145765], [3.153564, 6.895001, 18.722319], [4.424474, 8.988349, 19.336323], [5.683101, 1.113998, 0.337995], [6.953549, 3.22226, 0.928086], [5.687015, 5.312463, 1.516974], [6.953907, 7.438686, 2.096585], [5.691388, 1.957183, 2.717602], [6.954873, 4.040526, 3.328584], [5.691005, 6.161534, 3.857633], [6.951699, 0.707023, 4.485151], [4.424474, 7.330559, 14.453786], [4.424474, 3.114483, 13.497497], [3.146736, 5.167792, 13.978637], [5.677456, 6.884953, 12.338687], [4.424474, 8.958096, 11.89993], [5.688277, 3.610634, 11.421721], [4.424474, 5.627224, 10.649708], [5.689044, 7.733922, 10.031939], [4.424474, 2.327332, 9.619159], [5.689188, 4.409717, 8.928679], [4.424474, 6.456872, 8.215878], [5.687775, 1.0929, 7.776531], [4.424474, 3.125776, 7.256761], [6.954508, 4.92003, 5.686073], [5.685323, 6.98348, 6.144879], [5.689192, 2.760543, 5.147463]]}}, {"cell": "Σ9(221) tilt boundary with one Ti", "site": "in place of one Cu, 0.2 Å from site 6, with like sites only 2.53 Å apart, 13 neighbours at 2.53–3.20 Å and the next at 3.67", "energy_from_the_grain_eV": -0.069, "dft_version": "0.2.0", "k_mesh": [4, 4, 2], "energy_eV": -632465.4547170317, "stress_GPa": [[0.3477, -0.0, -0.0], [-0.0, -0.7142, 0.1946], [-0.0, 0.1946, -1.0878]], "total_site_moment_bohr_magnetons": 0.0, "start_made_by": "relaxation in the learned potential PET-OMat", "start_angstrom": {"symbols": ["Cu", "Cu", "Cu", "Cu", "Cu", "Cu", "Cu", "Cu", "Cu", "Cu", "Cu", "Cu", "Cu", "Cu", "Cu", "Cu", "Cu", "Cu", "Cu", "Cu", "Cu", "Cu", "Cu", "Cu", "Cu", "Cu", "Cu", "Cu", "Cu", "Cu", "Cu", "Cu", "Cu", "Cu", "Cu", "Cu", "Cu", "Cu", "Cu", "Cu", "Cu", "Cu", "Cu", "Cu", "Cu", "Cu", "Cu", "Cu", "Cu", "Cu", "Cu", "Cu", "Cu", "Cu", "Cu", "Cu", "Cu", "Cu", "Cu", "Cu", "Cu", "Cu", "Cu", "Cu", "Cu", "Cu", "Cu", "Cu", "Cu", "Cu", "Cu", "Cu", "Cu", "Cu", "Cu", "Cu", "Cu", "Cu", "Cu", "Cu", "Cu", "Cu", "Cu", "Cu", "Cu", "Ti", "Cu", "Cu", "Cu", "Cu", "Cu", "Cu", "Cu", "Cu", "Cu", "Cu"], "cell": [[7.587539, 0.0, 0.0], [0.0, 7.587539, 0.0], [0.0, 2.402721, 19.598203]], "positions": [[5.689064, 9.34293, 15.193581], [6.956816, 3.906098, 15.817344], [5.689064, 6.044867, 16.319618], [6.954854, 8.109907, 16.944169], [5.689064, 2.63351, 17.567941], [6.953445, 4.77177, 18.130265], [5.689064, 6.863521, 18.732172], [6.954346, 8.960978, 19.333561], [0.630682, 1.10162, 0.316085], [1.895295, 3.199396, 0.923536], [0.631328, 5.292932, 1.51821], [1.895295, 7.427814, 2.08462], [0.630659, 1.946986, 2.709208], [1.895295, 4.025991, 3.333444], [0.630468, 6.158708, 3.840607], [1.895295, 0.71067, 4.471207], [6.952557, 7.31561, 14.465103], [6.972659, 3.042239, 13.552978], [5.689064, 5.123663, 13.979465], [0.636847, 6.911728, 12.356516], [6.952255, 8.976643, 11.871084], [0.640206, 3.66269, 11.457563], [6.981648, 5.742313, 10.601909], [0.647928, 7.807077, 10.005012], [6.952733, 2.377551, 9.598483], [0.628256, 4.456153, 8.930333], [6.956982, 6.517065, 8.181014], [0.637977, 1.13481, 7.726364], [6.956323, 3.174254, 7.252762], [1.895295, 4.931234, 5.679211], [0.633611, 6.994374, 6.12394], [0.630439, 2.74923, 5.161274], [0.643057, 9.336317, 15.203735], [1.895295, 3.905813, 15.796871], [0.630315, 6.036496, 16.300697], [1.895295, 8.098798, 16.957092], [0.631775, 2.635075, 17.567199], [1.895295, 4.770265, 18.125355], [0.628908, 6.857584, 18.728887], [1.895295, 8.96199, 19.333464], [3.159908, 1.10162, 0.316085], [4.424977, 3.198755, 0.924215], [3.159261, 5.292932, 1.51821], [4.424247, 7.427355, 2.083178], [3.159931, 1.946986, 2.709208], [4.424547, 4.025845, 3.331633], [3.160121, 6.158708, 3.840607], [4.423848, 0.708544, 4.467987], [1.895295, 7.308688, 14.468], [1.895295, 3.054609, 13.523873], [0.627667, 5.136418, 13.937523], [3.153742, 6.911728, 12.356516], [1.895295, 8.977199, 11.866828], [3.150384, 3.66269, 11.457563], [1.895295, 5.688992, 10.6475], [3.142661, 7.807077, 10.005012], [1.895295, 2.388277, 9.599965], [3.162333, 4.456153, 8.930333], [1.895295, 6.490949, 8.190249], [3.152612, 1.13481, 7.726364], [1.895295, 3.178536, 7.258373], [4.425923, 4.934467, 5.679453], [3.156978, 6.994374, 6.12394], [3.16015, 2.74923, 5.161274], [3.147532, 9.336317, 15.203735], [4.421312, 3.906098, 15.817344], [3.160275, 6.036496, 16.300697], [4.423274, 8.109907, 16.944169], [3.158814, 2.635075, 17.567199], [4.424684, 4.77177, 18.130265], [3.161681, 6.857584, 18.728887], [4.423782, 8.960978, 19.333561], [5.689064, 1.100748, 0.316212], [6.953151, 3.198755, 0.924215], [5.689064, 5.29386, 1.520558], [6.953881, 7.427355, 2.083178], [5.689064, 1.946863, 2.709969], [6.953581, 4.025845, 3.331633], [5.689064, 6.159702, 3.841066], [6.95428, 0.708544, 4.467987], [4.425571, 7.31561, 14.465103], [4.40547, 3.042239, 13.552978], [3.162923, 5.136418, 13.937523], [5.689064, 6.871803, 12.352829], [4.425873, 8.976643, 11.871084], [5.689064, 3.751807, 11.485643], [4.396481, 5.742313, 10.601909], [5.689064, 7.803607, 10.015316], [4.425396, 2.377551, 9.598483], [5.689064, 4.474855, 8.906643], [4.421147, 6.517065, 8.181014], [5.689064, 1.137239, 7.727464], [4.421806, 3.174254, 7.252762], [6.952205, 4.934467, 5.679453], [5.689064, 6.997132, 6.123197], [5.689064, 2.748582, 5.160978]]}, "relaxed_by_dft_angstrom": {"symbols": ["Cu", "Cu", "Cu", "Cu", "Cu", "Cu", "Cu", "Cu", "Cu", "Cu", "Cu", "Cu", "Cu", "Cu", "Cu", "Cu", "Cu", "Cu", "Cu", "Cu", "Cu", "Cu", "Cu", "Cu", "Cu", "Cu", "Cu", "Cu", "Cu", "Cu", "Cu", "Cu", "Cu", "Cu", "Cu", "Cu", "Cu", "Cu", "Cu", "Cu", "Cu", "Cu", "Cu", "Cu", "Cu", "Cu", "Cu", "Cu", "Cu", "Cu", "Cu", "Cu", "Cu", "Cu", "Cu", "Cu", "Cu", "Cu", "Cu", "Cu", "Cu", "Cu", "Cu", "Cu", "Cu", "Cu", "Cu", "Cu", "Cu", "Cu", "Cu", "Cu", "Cu", "Cu", "Cu", "Cu", "Cu", "Cu", "Cu", "Cu", "Cu", "Cu", "Cu", "Cu", "Cu", "Ti", "Cu", "Cu", "Cu", "Cu", "Cu", "Cu", "Cu", "Cu", "Cu", "Cu"], "cell": [[7.587539, 0.0, 0.0], [0.0, 7.587539, 0.0], [0.0, 2.402721, 19.598203]], "positions": [[5.689064, 9.344618, 15.199252], [6.957756, 3.903869, 15.817441], [5.689064, 6.048577, 16.325512], [6.956309, 8.113247, 16.944999], [5.689064, 2.634144, 17.567678], [6.952039, 4.77421, 18.130825], [5.689064, 6.868115, 18.734061], [6.955266, 8.963221, 19.335625], [0.629713, 1.101182, 0.314768], [1.895295, 3.198946, 0.9258], [0.632935, 5.290786, 1.514286], [1.895295, 7.427845, 2.085261], [0.630758, 1.94546, 2.70897], [1.895295, 4.025925, 3.334418], [0.630462, 6.157353, 3.840354], [1.895295, 0.70515, 4.470283], [6.952171, 7.314147, 14.470851], [6.977442, 3.037738, 13.557681], [5.689064, 5.128108, 14.003391], [0.636134, 6.91313, 12.355382], [6.954162, 8.977977, 11.869704], [0.649219, 3.657376, 11.445552], [6.987295, 5.747733, 10.589828], [0.645963, 7.812134, 10.008359], [6.952745, 2.380052, 9.598602], [0.62846, 4.451352, 8.930181], [6.953755, 6.519245, 8.184873], [0.635291, 1.128579, 7.733373], [6.955783, 3.171028, 7.250238], [1.895295, 4.925832, 5.673856], [0.633834, 6.988072, 6.12626], [0.62908, 2.751624, 5.153779], [0.645884, 9.336809, 15.2084], [1.895295, 3.908598, 15.793847], [0.62941, 6.035481, 16.29905], [1.895295, 8.098087, 16.959268], [0.632333, 2.636667, 17.564899], [1.895295, 4.773855, 18.126922], [0.627811, 6.857326, 18.726537], [1.895295, 8.963073, 19.33321], [3.160877, 1.101182, 0.314768], [4.426772, 3.197027, 0.924116], [3.157655, 5.290786, 1.514286], [4.424023, 7.426227, 2.085524], [3.159831, 1.94546, 2.70897], [4.424712, 4.027101, 3.326088], [3.160128, 6.157353, 3.840354], [4.422551, 0.704981, 4.465692], [1.895295, 7.301285, 14.472987], [1.895295, 3.063494, 13.521989], [0.620225, 5.136267, 13.934968], [3.154455, 6.91313, 12.355382], [1.895295, 8.979254, 11.862214], [3.14137, 3.657376, 11.445552], [1.895295, 5.692204, 10.643882], [3.144626, 7.812134, 10.008359], [1.895295, 2.383256, 9.593134], [3.16213, 4.451352, 8.930181], [1.895295, 6.49388, 8.200061], [3.155298, 1.128579, 7.733373], [1.895295, 3.168839, 7.254999], [4.427262, 4.931018, 5.671191], [3.156755, 6.988072, 6.12626], [3.161509, 2.751624, 5.153779], [3.144705, 9.336809, 15.2084], [4.420372, 3.903869, 15.817441], [3.161179, 6.035481, 16.29905], [4.42182, 8.113247, 16.944999], [3.158256, 2.636667, 17.564899], [4.426089, 4.77421, 18.130825], [3.162779, 6.857326, 18.726537], [4.422863, 8.963221, 19.335625], [5.689064, 1.09867, 0.316208], [6.951356, 3.197027, 0.924116], [5.689064, 5.293981, 1.521384], [6.954106, 7.426227, 2.085524], [5.689064, 1.943067, 2.711221], [6.953416, 4.027101, 3.326088], [5.689064, 6.161508, 3.844367], [6.955578, 0.704981, 4.465692], [4.425957, 7.314147, 14.470851], [4.400687, 3.037738, 13.557681], [3.170364, 5.136267, 13.934968], [5.689064, 6.867252, 12.350999], [4.423967, 8.977977, 11.869704], [5.689064, 3.783757, 11.51249], [4.390833, 5.747733, 10.589828], [5.689064, 7.806698, 10.019572], [4.425384, 2.380052, 9.598602], [5.689064, 4.474612, 8.896364], [4.424373, 6.519245, 8.184873], [5.689064, 1.138031, 7.740869], [4.422345, 3.171028, 7.250238], [6.950866, 4.931018, 5.671191], [5.689064, 6.998359, 6.126607], [5.689064, 2.753236, 5.149924]]}}, {"cell": "clean Σ5(100) twist boundary", "dft_version": "0.2.0", "k_mesh": [4, 4, 2], "energy_eV": -663116.5369925527, "stress_GPa": [[1.9178, -0.0, -0.0], [-0.0, 1.9178, -0.0], [-0.0, -0.0, 0.3681]], "total_site_moment_bohr_magnetons": 0.0, "start_made_by": "relaxation in the learned potential PET-OMat", "start_angstrom": {"symbols": ["Cu", "Cu", "Cu", "Cu", "Cu", "Cu", "Cu", "Cu", "Cu", "Cu", "Cu", "Cu", "Cu", "Cu", "Cu", "Cu", "Cu", "Cu", "Cu", "Cu", "Cu", "Cu", "Cu", "Cu", "Cu", "Cu", "Cu", "Cu", "Cu", "Cu", "Cu", "Cu", "Cu", "Cu", "Cu", "Cu", "Cu", "Cu", "Cu", "Cu", "Cu", "Cu", "Cu", "Cu", "Cu", "Cu", "Cu", "Cu", "Cu", "Cu", "Cu", "Cu", "Cu", "Cu", "Cu", "Cu", "Cu", "Cu", "Cu", "Cu", "Cu", "Cu", "Cu", "Cu", "Cu", "Cu", "Cu", "Cu", "Cu", "Cu", "Cu", "Cu", "Cu", "Cu", "Cu", "Cu", "Cu", "Cu", "Cu", "Cu", "Cu", "Cu", "Cu", "Cu", "Cu", "Cu", "Cu", "Cu", "Cu", "Cu", "Cu", "Cu", "Cu", "Cu", "Cu", "Cu", "Cu", "Cu", "Cu", "Cu"], "cell": [[7.587539, -2.52918, 0.0], [2.52918, 7.587539, 0.0], [0.0, 0.0, 18.470154]], "positions": [[7.261656, 2.404228, 14.941692], [2.287667, 2.34322, 14.941692], [2.275986, 4.945088, 14.718425], [9.851844, 5.017777, 14.941692], [7.407034, -0.10159, 14.941692], [8.618643, 3.662441, 16.676034], [3.520868, 3.698556, 16.676034], [6.051698, 1.131611, 16.676034], [1.011396, 1.151319, 16.74681], [8.616992, 1.171027, 16.676034], [9.851674, 4.936952, 0.010568], [7.326209, -0.10142, 0.010568], [7.342481, 2.404058, 0.010568], [2.287837, 2.424045, 0.010568], [2.275986, 4.945088, 0.010568], [1.011396, 1.151319, 1.74448], [8.616992, 1.171027, 1.815255], [8.618643, 3.662441, 1.815255], [3.520868, 3.698556, 1.815255], [6.051698, 1.131611, 1.815255], [2.287667, 2.34322, 3.549598], [2.275986, 4.945088, 3.772865], [4.793484, 2.488598, 3.549598], [7.407034, -0.10159, 3.549598], [7.261656, 2.404228, 3.549598], [8.144241, 2.110033, 12.784675], [2.581862, 3.225805, 12.784675], [9.557648, 4.135192, 12.784675], [6.524449, 0.192605, 12.784675], [1.011396, 1.151319, 13.007942], [2.275986, 4.945088, 10.979556], [4.32593, 3.430202, 11.050332], [6.320052, 1.936674, 11.050332], [8.348638, 0.365964, 11.050332], [7.81358, 3.930795, 11.050332], [6.58921, 0.144246, 9.245645], [1.011396, 1.151319, 9.245645], [8.07948, 2.158392, 9.245645], [2.533503, 3.161043, 9.245645], [9.606008, 4.199954, 9.245645], [8.348638, 0.365964, 7.440958], [2.755221, 1.401616, 7.440958], [2.275986, 4.945088, 7.511734], [4.32593, 3.430202, 7.440958], [6.320052, 1.936674, 7.440958], [2.581862, 3.225805, 5.706615], [9.557648, 4.135192, 5.706615], [6.524449, 0.192605, 5.706615], [1.011396, 1.151319, 5.483348], [8.144241, 2.110033, 5.706615], [2.203297, -0.124952, 14.941692], [7.346026, 4.872399, 14.941692], [4.805165, -0.113271, 14.718425], [4.793484, 2.488598, 14.941692], [4.877854, 4.956769, 14.941692], [3.560284, 1.133261, 16.676034], [6.050047, -1.359803, 16.676034], [3.522518, 6.18997, 16.676034], [6.069755, 3.680498, 16.74681], [6.087813, 6.229386, 16.676034], [4.793315, 2.407773, 0.010568], [4.797029, 4.956939, 0.010568], [2.284122, -0.125121, 0.010568], [7.346196, 4.953224, 0.010568], [4.805165, -0.113271, 0.010568], [6.069755, 3.680498, 1.74448], [6.087813, 6.229386, 1.815255], [3.560284, 1.133261, 1.815255], [6.050047, -1.359803, 1.815255], [3.522518, 6.18997, 1.815255], [7.346026, 4.872399, 3.549598], [4.805165, -0.113271, 3.772865], [9.851844, 5.017777, 3.549598], [4.877854, 4.956769, 3.549598], [2.203297, -0.124952, 3.549598], [3.085882, -0.419147, 12.784675], [7.640221, 5.754985, 12.784675], [4.499289, 1.606012, 12.784675], [3.995269, 5.250964, 12.784675], [6.069755, 3.680498, 13.007942], [4.805165, -0.113271, 10.979556], [6.85511, -1.628157, 11.050332], [3.790872, 6.995033, 11.050332], [5.819459, 5.424323, 11.050332], [2.755221, 1.401616, 11.050332], [4.060031, 5.202605, 9.245645], [6.069755, 3.680498, 9.245645], [3.021121, -0.370788, 9.245645], [7.591862, 5.690223, 9.245645], [4.547649, 1.670774, 9.245645], [5.819459, 5.424323, 7.440958], [7.81358, 3.930795, 7.440958], [4.805165, -0.113271, 7.511734], [6.85511, -1.628157, 7.440958], [3.790872, 6.995033, 7.440958], [7.640221, 5.754985, 5.706615], [4.499289, 1.606012, 5.706615], [3.995269, 5.250964, 5.706615], [6.069755, 3.680498, 5.483348], [3.085882, -0.419147, 5.706615]]}, "relaxed_by_dft_angstrom": {"symbols": ["Cu", "Cu", "Cu", "Cu", "Cu", "Cu", "Cu", "Cu", "Cu", "Cu", "Cu", "Cu", "Cu", "Cu", "Cu", "Cu", "Cu", "Cu", "Cu", "Cu", "Cu", "Cu", "Cu", "Cu", "Cu", "Cu", "Cu", "Cu", "Cu", "Cu", "Cu", "Cu", "Cu", "Cu", "Cu", "Cu", "Cu", "Cu", "Cu", "Cu", "Cu", "Cu", "Cu", "Cu", "Cu", "Cu", "Cu", "Cu", "Cu", "Cu", "Cu", "Cu", "Cu", "Cu", "Cu", "Cu", "Cu", "Cu", "Cu", "Cu", "Cu", "Cu", "Cu", "Cu", "Cu", "Cu", "Cu", "Cu", "Cu", "Cu", "Cu", "Cu", "Cu", "Cu", "Cu", "Cu", "Cu", "Cu", "Cu", "Cu", "Cu", "Cu", "Cu", "Cu", "Cu", "Cu", "Cu", "Cu", "Cu", "Cu", "Cu", "Cu", "Cu", "Cu", "Cu", "Cu", "Cu", "Cu", "Cu", "Cu"], "cell": [[7.587539, -2.52918, 0.0], [2.52918, 7.587539, 0.0], [0.0, 0.0, 18.470154]], "positions": [[7.261656, 2.404228, 14.941692], [2.287667, 2.34322, 14.941692], [2.275986, 4.945088, 14.718425], [9.851844, 5.017777, 14.941692], [7.407034, -0.10159, 14.941692], [8.618643, 3.662441, 16.676035], [3.520868, 3.698556, 16.676035], [6.051698, 1.131611, 16.676035], [1.011396, 1.151319, 16.74681], [8.616992, 1.171027, 16.676035], [9.851674, 4.936952, 0.010568], [7.326209, -0.10142, 0.010568], [7.342481, 2.404058, 0.010568], [2.287836, 2.424045, 0.010568], [2.275986, 4.945088, 0.010568], [1.011396, 1.151319, 1.744479], [8.616992, 1.171027, 1.815255], [8.618643, 3.662441, 1.815255], [3.520868, 3.698556, 1.815255], [6.051698, 1.131611, 1.815255], [2.287667, 2.34322, 3.549598], [2.275986, 4.945088, 3.772865], [4.793484, 2.488598, 3.549598], [7.407034, -0.10159, 3.549598], [7.261656, 2.404228, 3.549598], [8.144241, 2.110032, 12.784675], [2.581862, 3.225805, 12.784675], [9.557649, 4.135192, 12.784675], [6.524449, 0.192605, 12.784675], [1.011396, 1.151319, 13.007942], [2.275986, 4.945088, 10.979556], [4.32593, 3.430202, 11.050332], [6.320052, 1.936674, 11.050332], [8.348638, 0.365964, 11.050332], [7.81358, 3.930795, 11.050332], [6.58921, 0.144246, 9.245645], [1.011396, 1.151319, 9.245645], [8.07948, 2.158392, 9.245645], [2.533503, 3.161043, 9.245645], [9.606008, 4.199954, 9.245645], [8.348638, 0.365964, 7.440958], [2.755221, 1.401616, 7.440958], [2.275986, 4.945088, 7.511733], [4.32593, 3.430202, 7.440958], [6.320052, 1.936674, 7.440958], [2.581862, 3.225805, 5.706615], [9.557649, 4.135192, 5.706615], [6.524449, 0.192605, 5.706615], [1.011396, 1.151319, 5.483348], [8.144241, 2.110032, 5.706615], [2.203297, -0.124952, 14.941692], [7.346026, 4.872399, 14.941692], [4.805165, -0.113271, 14.718425], [4.793484, 2.488598, 14.941692], [4.877854, 4.956769, 14.941692], [3.560283, 1.133261, 16.676035], [6.050047, -1.359803, 16.676035], [3.522518, 6.18997, 16.676035], [6.069755, 3.680498, 16.74681], [6.087813, 6.229386, 16.676035], [4.793315, 2.407773, 0.010568], [4.797029, 4.956939, 0.010568], [2.284122, -0.125122, 0.010568], [7.346196, 4.953224, 0.010568], [4.805165, -0.113271, 0.010568], [6.069755, 3.680498, 1.744479], [6.087813, 6.229386, 1.815255], [3.560283, 1.133261, 1.815255], [6.050047, -1.359803, 1.815255], [3.522518, 6.18997, 1.815255], [7.346026, 4.872399, 3.549598], [4.805165, -0.113271, 3.772865], [9.851844, 5.017777, 3.549598], [4.877854, 4.956769, 3.549598], [2.203297, -0.124952, 3.549598], [3.085882, -0.419147, 12.784675], [7.640221, 5.754985, 12.784675], [4.499289, 1.606012, 12.784675], [3.995269, 5.250964, 12.784675], [6.069755, 3.680498, 13.007942], [4.805165, -0.113271, 10.979556], [6.85511, -1.628158, 11.050332], [3.790872, 6.995033, 11.050332], [5.819459, 5.424323, 11.050332], [2.755221, 1.401616, 11.050332], [4.060031, 5.202605, 9.245645], [6.069755, 3.680498, 9.245645], [3.02112, -0.370788, 9.245645], [7.591862, 5.690223, 9.245645], [4.547648, 1.670774, 9.245645], [5.819459, 5.424323, 7.440958], [7.81358, 3.930795, 7.440958], [4.805165, -0.113271, 7.511733], [6.85511, -1.628158, 7.440958], [3.790872, 6.995033, 7.440958], [7.640221, 5.754985, 5.706615], [4.499289, 1.606012, 5.706615], [3.995269, 5.250964, 5.706615], [6.069755, 3.680498, 5.483348], [3.085882, -0.419147, 5.706615]]}}, {"cell": "Σ5(100) twist boundary with one Ti", "site": "in place of one Cu, 0.0 Å from site 2, 12 neighbours at 2.65–2.67 Å and the next at 3.47, +0.2 µB", "energy_from_the_grain_eV": -0.343, "dft_version": "0.2.0", "k_mesh": [4, 4, 2], "energy_eV": -658989.8763255728, "stress_GPa": [[1.3778, 0.0, 0.0], [0.0, 1.3778, -0.0], [0.0, -0.0, -0.2834]], "total_site_moment_bohr_magnetons": 0.25, "start_made_by": "relaxation in the learned potential PET-OMat", "start_angstrom": {"symbols": ["Cu", "Cu", "Cu", "Cu", "Cu", "Cu", "Cu", "Cu", "Cu", "Cu", "Cu", "Cu", "Cu", "Cu", "Cu", "Cu", "Cu", "Cu", "Cu", "Cu", "Cu", "Ti", "Cu", "Cu", "Cu", "Cu", "Cu", "Cu", "Cu", "Cu", "Cu", "Cu", "Cu", "Cu", "Cu", "Cu", "Cu", "Cu", "Cu", "Cu", "Cu", "Cu", "Cu", "Cu", "Cu", "Cu", "Cu", "Cu", "Cu", "Cu", "Cu", "Cu", "Cu", "Cu", "Cu", "Cu", "Cu", "Cu", "Cu", "Cu", "Cu", "Cu", "Cu", "Cu", "Cu", "Cu", "Cu", "Cu", "Cu", "Cu", "Cu", "Cu", "Cu", "Cu", "Cu", "Cu", "Cu", "Cu", "Cu", "Cu", "Cu", "Cu", "Cu", "Cu", "Cu", "Cu", "Cu", "Cu", "Cu", "Cu", "Cu", "Cu", "Cu", "Cu", "Cu", "Cu", "Cu", "Cu", "Cu", "Cu"], "cell": [[7.587539, -2.52918, 0.0], [2.52918, 7.587539, 0.0], [0.0, 0.0, 18.470154]], "positions": [[7.263065, 2.40661, 14.941641], [2.28947, 2.34738, 14.941641], [2.276703, 4.948557, 14.722991], [9.851475, 5.020554, 14.941641], [7.411725, -0.099464, 14.937763], [8.619544, 3.666831, 16.675517], [3.521401, 3.701103, 16.675517], [6.053564, 1.130935, 16.664277], [1.012113, 1.154788, 16.740091], [8.616788, 1.174679, 16.675517], [9.85396, 4.948072, -0.000984], [7.318524, -0.101044, -0.004915], [7.335547, 2.409095, -0.000984], [2.286985, 2.419863, -0.000984], [2.276703, 4.948557, 0.004475], [1.012113, 1.154788, 1.738331], [8.606699, 1.169612, 1.793247], [8.614477, 3.67692, 1.793247], [3.526468, 3.691014, 1.793247], [6.039333, 1.140542, 1.811726], [2.275907, 2.299867, 3.556206], [2.276703, 4.948557, 3.775797], [4.744335, 2.498191, 3.561215], [7.413876, -0.048255, 3.561215], [7.215552, 2.420174, 3.556206], [8.146577, 2.114108, 12.78894], [2.581972, 3.230892, 12.78894], [9.558973, 4.137042, 12.78894], [6.523855, 0.200387, 12.788778], [1.012113, 1.154788, 13.011469], [2.276703, 4.948557, 10.984986], [4.324141, 3.433997, 11.058548], [6.320501, 1.945036, 11.062111], [8.349682, 0.371939, 11.058548], [7.816804, 3.933937, 11.058548], [6.588751, 0.154356, 9.267278], [1.012113, 1.154788, 9.261412], [8.082395, 2.162671, 9.252929], [2.533409, 3.16671, 9.252929], [9.607536, 4.201224, 9.252929], [8.344885, 0.366268, 7.459815], [2.76001, 1.392391, 7.471153], [2.276703, 4.948557, 7.510489], [4.329812, 3.4292, 7.459815], [6.308076, 1.93607, 7.471153], [2.572349, 3.20185, 5.734246], [9.568595, 4.166084, 5.734246], [6.521644, 0.193877, 5.722155], [1.012113, 1.154788, 5.502868], [8.117535, 2.123731, 5.734246], [2.20004, -0.120141, 14.937763], [7.345401, 4.871894, 14.937763], [4.805882, -0.109802, 14.716189], [4.795544, 2.49604, 14.937763], [4.87788, 4.961325, 14.941641], [3.565145, 1.137879, 16.664277], [6.04662, -1.357484, 16.664277], [3.524157, 6.193255, 16.675517], [6.070472, 3.683967, 16.740091], [6.087381, 6.236999, 16.664277], [4.797124, 2.402839, -0.004915], [4.805397, 4.958839, -0.000984], [2.293241, -0.118561, -0.004915], [7.343821, 4.965095, -0.004915], [4.805882, -0.109802, 0.001239], [6.070472, 3.683967, 1.738331], [6.101612, 6.227392, 1.811726], [3.555538, 1.123648, 1.811726], [6.056227, -1.343253, 1.811726], [3.534246, 6.198322, 1.793247], [7.39661, 4.869743, 3.561215], [4.805882, -0.109802, 3.776587], [9.865038, 5.068067, 3.556206], [4.925393, 4.947761, 3.556206], [2.197889, -0.171349, 3.561215], [3.08791, -0.419991, 12.788778], [7.645251, 5.759764, 12.788778], [4.495693, 1.60817, 12.788778], [3.994368, 5.253826, 12.78894], [6.070472, 3.683967, 13.011469], [4.805882, -0.109802, 10.989601], [6.860721, -1.624421, 11.062111], [3.791263, 6.995996, 11.058548], [5.820444, 5.422898, 11.062111], [2.751044, 1.404816, 11.062111], [4.05855, 5.205264, 9.252929], [6.070472, 3.683967, 9.261412], [3.023014, -0.373961, 9.267278], [7.599221, 5.694868, 9.267278], [4.541724, 1.673066, 9.267278], [5.832869, 5.431864, 7.471153], [7.811133, 3.938734, 7.459815], [4.805882, -0.109802, 7.530646], [6.851755, -1.611996, 7.471153], [3.79606, 7.001666, 7.459815], [7.638741, 5.761975, 5.722155], [4.502204, 1.60596, 5.722155], [4.02341, 5.244204, 5.734246], [6.070472, 3.683967, 5.502868], [3.090121, -0.413481, 5.722155]]}, "relaxed_by_dft_angstrom": {"symbols": ["Cu", "Cu", "Cu", "Cu", "Cu", "Cu", "Cu", "Cu", "Cu", "Cu", "Cu", "Cu", "Cu", "Cu", "Cu", "Cu", "Cu", "Cu", "Cu", "Cu", "Cu", "Ti", "Cu", "Cu", "Cu", "Cu", "Cu", "Cu", "Cu", "Cu", "Cu", "Cu", "Cu", "Cu", "Cu", "Cu", "Cu", "Cu", "Cu", "Cu", "Cu", "Cu", "Cu", "Cu", "Cu", "Cu", "Cu", "Cu", "Cu", "Cu", "Cu", "Cu", "Cu", "Cu", "Cu", "Cu", "Cu", "Cu", "Cu", "Cu", "Cu", "Cu", "Cu", "Cu", "Cu", "Cu", "Cu", "Cu", "Cu", "Cu", "Cu", "Cu", "Cu", "Cu", "Cu", "Cu", "Cu", "Cu", "Cu", "Cu", "Cu", "Cu", "Cu", "Cu", "Cu", "Cu", "Cu", "Cu", "Cu", "Cu", "Cu", "Cu", "Cu", "Cu", "Cu", "Cu", "Cu", "Cu", "Cu", "Cu"], "cell": [[7.587539, -2.52918, 0.0], [2.52918, 7.587539, 0.0], [0.0, 0.0, 18.470154]], "positions": [[7.263601, 2.408041, 14.943178], [2.288039, 2.347916, 14.943178], [2.276703, 4.948557, 14.724529], [9.852906, 5.020019, 14.943178], [7.41001, -0.099079, 14.936085], [8.618837, 3.667252, 16.674505], [3.522108, 3.700682, 16.674505], [6.053199, 1.131838, 16.662287], [1.012113, 1.154788, 16.742719], [8.616367, 1.173972, 16.674505], [9.851419, 4.946803, -0.00234], [7.315646, -0.100401, -0.007371], [7.336816, 2.406554, -0.00234], [2.289526, 2.421131, -0.00234], [2.276703, 4.948557, 0.003026], [1.012113, 1.154788, 1.732891], [8.604263, 1.165843, 1.786545], [8.610708, 3.679356, 1.786545], [3.530237, 3.688578, 1.786545], [6.035597, 1.143708, 1.813483], [2.273495, 2.287163, 3.557716], [2.276703, 4.948557, 3.779415], [4.733114, 2.50227, 3.563039], [7.417955, -0.037034, 3.563039], [7.202848, 2.422585, 3.557716], [8.145197, 2.112101, 12.789667], [2.583979, 3.229512, 12.789667], [9.556966, 4.138422, 12.789667], [6.524911, 0.195567, 12.786831], [1.012113, 1.154788, 13.00959], [2.276703, 4.948557, 10.984903], [4.323755, 3.436489, 11.057431], [6.318815, 1.943324, 11.062319], [8.352174, 0.372325, 11.057431], [7.81719, 3.931445, 11.057431], [6.590712, 0.157402, 9.267594], [1.012113, 1.154788, 9.261171], [8.082203, 2.160967, 9.253381], [2.535113, 3.166518, 9.253381], [9.605832, 4.201416, 9.253381], [8.346662, 0.366663, 7.461049], [2.761808, 1.388823, 7.473668], [2.276703, 4.948557, 7.508305], [4.329417, 3.430977, 7.461049], [6.304508, 1.934272, 7.473668], [2.575012, 3.194878, 5.739241], [9.565932, 4.173056, 5.739241], [6.521876, 0.191479, 5.722431], [1.012113, 1.154788, 5.510118], [8.110563, 2.121068, 5.739241], [2.201755, -0.120526, 14.936085], [7.345786, 4.873609, 14.936085], [4.805882, -0.109802, 14.719157], [4.795159, 2.494325, 14.936085], [4.877344, 4.959893, 14.943178], [3.564242, 1.137515, 16.662287], [6.047523, -1.357119, 16.662287], [3.524578, 6.193962, 16.674505], [6.070472, 3.683967, 16.742719], [6.087745, 6.236096, 16.662287], [4.796481, 2.399961, -0.007371], [4.804129, 4.96138, -0.00234], [2.296119, -0.119203, -0.007371], [7.344464, 4.967973, -0.007371], [4.805882, -0.109802, 0.000385], [6.070472, 3.683967, 1.732891], [6.105348, 6.224226, 1.813483], [3.552372, 1.119912, 1.813483], [6.059393, -1.339517, 1.813483], [3.536682, 6.202091, 1.786545], [7.407831, 4.865664, 3.563039], [4.805882, -0.109802, 3.77672], [9.86745, 5.080771, 3.557716], [4.938097, 4.945349, 3.557716], [2.19381, -0.182571, 3.563039], [3.086854, -0.415171, 12.786831], [7.640432, 5.758708, 12.786831], [4.500513, 1.609227, 12.786831], [3.995748, 5.255833, 12.789667], [6.070472, 3.683967, 13.00959], [4.805882, -0.109802, 10.982965], [6.859009, -1.622735, 11.062319], [3.788771, 6.995609, 11.057431], [5.82213, 5.42461, 11.062319], [2.752756, 1.40313, 11.062319], [4.058742, 5.206967, 9.253381], [6.070472, 3.683967, 9.261171], [3.021053, -0.377007, 9.267594], [7.602267, 5.692908, 9.267594], [4.538678, 1.675027, 9.267594], [5.836437, 5.433662, 7.473668], [7.811528, 3.936957, 7.461049], [4.805882, -0.109802, 7.532582], [6.849957, -1.608428, 7.473668], [3.794283, 7.001271, 7.461049], [7.636344, 5.761743, 5.722431], [4.504601, 1.606192, 5.722431], [4.030382, 5.246867, 5.739241], [6.070472, 3.683967, 5.510118], [3.089888, -0.411083, 5.722431]]}}, {"cell": "Σ5(100) twist boundary with one Ti", "site": "in place of one Cu, 0.1 Å from site 3, with like sites only 2.49 Å apart, 12 neighbours at 2.52–2.66 Å and the next at 3.48", "energy_from_the_grain_eV": -0.164, "dft_version": "0.2.0", "k_mesh": [4, 4, 2], "energy_eV": -658989.6962978985, "stress_GPa": [[1.3189, -0.0306, 0.2128], [-0.0306, 1.2902, -0.0307], [0.2128, -0.0307, -0.3278]], "total_site_moment_bohr_magnetons": 0.0, "start_made_by": "relaxation in the learned potential PET-OMat", "start_angstrom": {"symbols": ["Cu", "Cu", "Cu", "Cu", "Cu", "Cu", "Cu", "Cu", "Cu", "Cu", "Cu", "Cu", "Cu", "Cu", "Cu", "Cu", "Cu", "Cu", "Cu", "Cu", "Cu", "Cu", "Cu", "Cu", "Cu", "Cu", "Cu", "Cu", "Cu", "Cu", "Cu", "Cu", "Cu", "Cu", "Cu", "Cu", "Cu", "Cu", "Cu", "Cu", "Cu", "Cu", "Cu", "Cu", "Cu", "Cu", "Cu", "Cu", "Cu", "Cu", "Cu", "Cu", "Cu", "Cu", "Cu", "Ti", "Cu", "Cu", "Cu", "Cu", "Cu", "Cu", "Cu", "Cu", "Cu", "Cu", "Cu", "Cu", "Cu", "Cu", "Cu", "Cu", "Cu", "Cu", "Cu", "Cu", "Cu", "Cu", "Cu", "Cu", "Cu", "Cu", "Cu", "Cu", "Cu", "Cu", "Cu", "Cu", "Cu", "Cu", "Cu", "Cu", "Cu", "Cu", "Cu", "Cu", "Cu", "Cu", "Cu", "Cu"], "cell": [[7.587539, -2.52918, 0.0], [2.52918, 7.587539, 0.0], [0.0, 0.0, 18.470154]], "positions": [[7.218034, 2.399851, 14.918057], [2.173917, 2.392106, 14.916508], [2.260656, 4.979089, 14.719331], [9.744023, 5.046932, 14.922097], [7.329017, -0.09756, 14.95691], [8.556282, 3.67196, 16.673337], [3.470666, 3.731397, 16.68238], [6.029669, 1.138589, 16.683753], [0.913922, 1.166019, 16.745255], [8.582435, 1.188892, 16.683811], [9.779932, 4.947115, 0.025842], [7.268403, -0.094395, 0.033209], [7.297012, 2.408777, 0.029208], [2.219123, 2.437431, 0.034362], [2.221564, 4.96363, 0.025063], [0.952298, 1.150362, 1.762539], [8.557589, 1.190655, 1.844054], [8.563538, 3.667234, 1.840906], [3.465854, 3.70638, 1.826262], [6.001033, 1.13773, 1.837559], [2.224681, 2.356849, 3.550563], [2.248645, 4.951781, 3.790962], [4.725855, 2.498878, 3.570318], [7.35755, -0.109818, 3.549327], [7.203198, 2.399029, 3.591976], [8.206479, 2.102331, 12.793523], [2.67417, 3.224911, 12.784913], [9.645735, 4.123598, 12.765907], [6.586352, 0.191209, 12.75991], [1.031831, 1.166424, 12.987385], [2.336892, 4.937559, 10.975035], [4.392824, 3.431936, 11.035748], [6.388337, 1.938631, 11.039787], [8.418108, 0.367878, 11.050038], [7.882099, 3.926055, 11.049953], [6.650838, 0.144357, 9.247681], [1.073885, 1.154537, 9.245873], [8.140898, 2.156858, 9.2454], [2.59464, 3.158669, 9.244319], [9.667352, 4.197102, 9.245895], [8.40944, 0.367199, 7.441195], [2.811531, 1.403461, 7.439566], [2.331363, 4.938522, 7.517582], [4.381274, 3.43206, 7.451404], [6.378811, 1.939792, 7.453475], [2.651715, 3.221712, 5.696056], [9.623966, 4.132139, 5.735116], [6.575235, 0.198868, 5.724711], [1.037909, 1.160614, 5.495708], [8.192782, 2.112731, 5.71263], [2.107378, -0.142892, 14.887683], [7.258224, 4.876161, 14.947024], [4.782394, -0.11043, 14.704772], [4.726462, 2.527859, 14.895095], [4.817751, 4.959875, 14.953881], [3.490379, 1.132583, 16.644611], [5.950828, -1.352672, 16.689825], [3.454477, 6.233403, 16.682497], [6.011109, 3.645144, 16.750488], [6.003321, 6.193214, 16.690229], [4.746386, 2.417223, 0.040495], [4.738133, 4.955661, 0.031692], [2.209341, -0.130427, 0.038047], [7.280496, 4.943557, 0.026108], [4.754537, -0.119107, 0.037624], [6.027974, 3.683405, 1.776834], [6.031328, 6.232515, 1.831637], [3.504299, 1.13662, 1.831216], [5.999058, -1.366825, 1.839119], [3.458342, 6.192209, 1.847531], [7.290266, 4.884497, 3.564732], [4.780805, -0.101975, 3.780187], [9.797676, 5.0218, 3.579977], [4.830233, 4.95359, 3.551149], [2.157824, -0.125875, 3.576255], [3.147717, -0.415044, 12.785203], [7.727673, 5.737453, 12.799129], [4.585016, 1.599755, 12.755326], [4.064483, 5.251505, 12.762191], [6.119901, 3.695681, 12.97953], [4.866232, -0.123611, 10.977199], [6.915455, -1.632057, 11.038772], [3.859053, 6.998391, 11.042827], [5.891893, 5.429867, 11.048543], [2.818084, 1.402607, 11.049549], [4.122277, 5.20508, 9.247405], [6.133815, 3.684854, 9.245642], [3.083293, -0.368645, 9.245105], [7.653218, 5.687372, 9.244419], [4.607284, 1.667862, 9.246299], [5.879371, 5.428741, 7.441561], [7.869025, 3.931928, 7.441895], [4.860688, -0.117696, 7.516802], [6.911136, -1.626109, 7.451503], [3.851133, 6.99938, 7.452206], [7.708787, 5.756264, 5.702539], [4.568618, 1.602544, 5.729396], [4.042891, 5.257411, 5.726081], [6.092851, 3.692962, 5.501235], [3.133523, -0.414124, 5.70652]]}, "relaxed_by_dft_angstrom": {"symbols": ["Cu", "Cu", "Cu", "Cu", "Cu", "Cu", "Cu", "Cu", "Cu", "Cu", "Cu", "Cu", "Cu", "Cu", "Cu", "Cu", "Cu", "Cu", "Cu", "Cu", "Cu", "Cu", "Cu", "Cu", "Cu", "Cu", "Cu", "Cu", "Cu", "Cu", "Cu", "Cu", "Cu", "Cu", "Cu", "Cu", "Cu", "Cu", "Cu", "Cu", "Cu", "Cu", "Cu", "Cu", "Cu", "Cu", "Cu", "Cu", "Cu", "Cu", "Cu", "Cu", "Cu", "Cu", "Cu", "Ti", "Cu", "Cu", "Cu", "Cu", "Cu", "Cu", "Cu", "Cu", "Cu", "Cu", "Cu", "Cu", "Cu", "Cu", "Cu", "Cu", "Cu", "Cu", "Cu", "Cu", "Cu", "Cu", "Cu", "Cu", "Cu", "Cu", "Cu", "Cu", "Cu", "Cu", "Cu", "Cu", "Cu", "Cu", "Cu", "Cu", "Cu", "Cu", "Cu", "Cu", "Cu", "Cu", "Cu", "Cu"], "cell": [[7.587539, -2.52918, 0.0], [2.52918, 7.587539, 0.0], [0.0, 0.0, 18.470154]], "positions": [[7.220567, 2.401802, 14.916825], [2.1714, 2.396411, 14.920866], [2.25489, 4.979142, 14.723041], [9.746228, 5.045938, 14.923846], [7.332379, -0.096625, 14.953467], [8.554182, 3.672534, 16.673855], [3.474114, 3.739767, 16.682646], [6.042444, 1.139124, 16.685541], [0.905906, 1.165957, 16.751168], [8.587578, 1.186719, 16.685958], [9.779158, 4.946841, 0.024908], [7.270183, -0.09109, 0.03613], [7.297818, 2.409051, 0.02939], [2.218993, 2.442864, 0.03971], [2.22232, 4.963762, 0.025456], [0.954247, 1.150949, 1.759636], [8.558159, 1.191728, 1.846074], [8.56181, 3.668931, 1.83907], [3.469446, 3.70643, 1.826519], [6.002257, 1.140467, 1.839442], [2.228459, 2.357672, 3.55075], [2.245472, 4.949039, 3.789846], [4.728642, 2.498202, 3.57354], [7.359202, -0.107974, 3.549955], [7.206428, 2.403148, 3.591168], [8.205569, 2.104169, 12.788862], [2.678076, 3.223431, 12.789255], [9.641103, 4.128304, 12.765824], [6.585781, 0.190136, 12.758433], [1.036692, 1.167302, 12.991574], [2.33509, 4.936577, 10.971186], [4.390376, 3.435308, 11.032775], [6.383833, 1.93753, 11.037069], [8.419129, 0.367284, 11.050653], [7.881798, 3.924429, 11.044739], [6.651437, 0.145179, 9.245719], [1.07318, 1.155284, 9.244546], [8.137764, 2.153448, 9.246792], [2.593966, 3.157259, 9.24311], [9.665783, 4.198595, 9.247902], [8.409152, 0.366661, 7.439449], [2.810151, 1.401718, 7.43893], [2.327616, 4.939236, 7.520942], [4.378638, 3.433131, 7.45211], [6.375521, 1.939751, 7.454968], [2.647432, 3.220434, 5.697572], [9.621747, 4.132389, 5.732372], [6.574221, 0.198307, 5.724572], [1.037567, 1.158731, 5.491409], [8.188481, 2.112451, 5.714062], [2.104595, -0.148292, 14.883873], [7.259113, 4.877105, 14.944076], [4.790145, -0.117989, 14.694141], [4.732724, 2.528328, 14.889997], [4.816408, 4.957812, 14.946537], [3.494222, 1.124851, 16.651852], [5.946209, -1.347751, 16.688726], [3.45783, 6.237631, 16.683644], [6.009028, 3.640562, 16.75104], [6.002464, 6.178198, 16.692736], [4.752412, 2.420612, 0.046892], [4.738493, 4.956044, 0.03457], [2.207158, -0.138288, 0.046705], [7.282721, 4.944468, 0.025438], [4.761422, -0.124862, 0.045507], [6.030471, 3.686438, 1.779091], [6.035279, 6.229964, 1.832051], [3.505188, 1.138415, 1.82832], [6.005873, -1.367632, 1.841196], [3.456798, 6.190102, 1.851216], [7.295191, 4.888487, 3.567483], [4.781067, -0.102619, 3.779702], [9.804383, 5.019868, 3.578259], [4.831509, 4.955586, 3.554277], [2.165355, -0.122625, 3.571672], [3.143775, -0.411302, 12.782706], [7.72231, 5.737538, 12.792517], [4.583529, 1.597042, 12.752941], [4.056539, 5.259775, 12.759435], [6.114824, 3.693155, 12.973967], [4.865803, -0.124437, 10.970756], [6.915458, -1.628653, 11.037929], [3.855451, 7.000508, 11.039193], [5.889025, 5.432244, 11.04606], [2.818829, 1.402505, 11.047038], [4.121201, 5.207515, 9.24465], [6.132909, 3.685614, 9.244987], [3.080584, -0.369428, 9.244202], [7.654221, 5.68455, 9.243483], [4.603978, 1.669291, 9.244841], [5.879143, 5.429287, 7.443007], [7.871307, 3.928869, 7.444481], [4.858985, -0.118589, 7.519835], [6.910851, -1.626014, 7.451834], [3.848258, 6.999132, 7.450939], [7.706324, 5.754922, 5.708305], [4.566385, 1.601571, 5.731472], [4.039363, 5.25511, 5.72822], [6.094472, 3.692783, 5.506656], [3.129833, -0.415685, 5.7059]]}}, {"cell": "Σ5(100) twist boundary with one Ti", "site": "in place of one Cu, 0.0 Å from site 4, 12 neighbours at 2.56–2.60 Å and the next at 3.50", "energy_from_the_grain_eV": -0.079, "dft_version": "0.2.0", "k_mesh": [4, 4, 2], "energy_eV": -658989.6056709053, "stress_GPa": [[1.3154, 0.0, 0.0], [0.0, 1.3154, -0.0], [0.0, -0.0, -0.5019]], "total_site_moment_bohr_magnetons": 0.0, "start_made_by": "relaxation in the learned potential PET-OMat", "start_angstrom": {"symbols": ["Cu", "Cu", "Cu", "Cu", "Cu", "Cu", "Cu", "Cu", "Cu", "Cu", "Cu", "Cu", "Cu", "Cu", "Cu", "Cu", "Cu", "Cu", "Cu", "Cu", "Cu", "Cu", "Cu", "Cu", "Cu", "Cu", "Cu", "Cu", "Cu", "Cu", "Cu", "Cu", "Cu", "Cu", "Cu", "Cu", "Cu", "Cu", "Cu", "Cu", "Cu", "Cu", "Cu", "Cu", "Cu", "Cu", "Cu", "Cu", "Cu", "Cu", "Cu", "Cu", "Cu", "Cu", "Cu", "Cu", "Cu", "Cu", "Cu", "Cu", "Cu", "Cu", "Cu", "Cu", "Cu", "Cu", "Cu", "Cu", "Cu", "Cu", "Cu", "Cu", "Cu", "Cu", "Cu", "Cu", "Cu", "Cu", "Cu", "Cu", "Cu", "Cu", "Cu", "Cu", "Cu", "Cu", "Cu", "Cu", "Cu", "Cu", "Cu", "Cu", "Ti", "Cu", "Cu", "Cu", "Cu", "Cu", "Cu", "Cu"], "cell": [[7.587539, -2.52918, 0.0], [2.52918, 7.587539, 0.0], [0.0, 0.0, 18.470154]], "positions": [[7.258367, 2.411532, 14.954349], [2.284548, 2.342682, 14.954349], [2.276703, 4.948557, 14.731256], [9.856397, 5.025252, 14.954349], [7.406855, -0.094201, 14.949976], [8.620216, 3.666034, 16.679464], [3.520729, 3.701901, 16.679464], [6.050745, 1.135128, 16.679508], [1.012113, 1.154788, 16.751719], [8.617585, 1.175351, 16.679464], [9.850444, 4.93907, 0.008364], [7.326659, -0.098248, 0.006621], [7.344549, 2.405579, 0.008364], [2.290501, 2.428865, 0.008364], [2.276703, 4.948557, 0.007106], [1.012113, 1.154788, 1.727471], [8.624326, 1.173791, 1.808284], [8.618655, 3.659293, 1.808284], [3.522289, 3.708641, 1.808284], [6.059713, 1.129581, 1.806494], [2.306429, 2.359529, 3.546612], [2.276703, 4.948557, 3.777122], [4.819486, 2.502609, 3.512362], [7.418294, -0.123406, 3.512362], [7.275214, 2.389651, 3.546612], [8.148011, 2.103201, 12.810398], [2.592879, 3.232326, 12.810398], [9.548066, 4.135608, 12.810398], [6.521187, 0.198683, 12.796801], [1.012113, 1.154788, 13.027043], [2.276703, 4.948557, 11.001251], [4.32339, 3.443953, 11.085481], [6.321384, 1.947897, 11.074358], [8.359637, 0.37269, 11.085481], [7.817554, 3.923982, 11.085481], [6.605665, 0.159387, 9.2804], [1.012113, 1.154788, 9.266714], [8.078106, 2.181768, 9.268037], [2.514312, 3.162421, 9.268037], [9.626633, 4.205514, 9.268037], [8.30817, 0.414589, 7.456641], [2.702003, 1.399767, 7.438507], [2.276703, 4.948557, 7.538905], [4.281492, 3.392485, 7.456641], [6.315452, 1.994077, 7.438507], [2.501634, 3.230335, 5.723111], [9.639311, 4.1376, 5.723111], [6.551931, 0.272566, 5.659691], [1.012113, 1.154788, 5.46698], [8.146019, 2.194446, 5.723111], [2.204909, -0.125403, 14.949976], [7.350663, 4.876764, 14.949976], [4.805882, -0.109802, 14.725918], [4.790281, 2.491171, 14.949976], [4.882578, 4.956402, 14.954349], [3.560952, 1.13506, 16.679508], [6.050813, -1.354665, 16.679508], [3.523359, 6.192584, 16.679464], [6.070472, 3.683967, 16.751719], [6.0902, 6.232806, 16.679508], [4.794329, 2.410974, 0.006621], [4.796395, 4.962355, 0.008364], [2.285106, -0.121356, 0.006621], [7.346616, 4.956961, 0.006621], [4.805882, -0.109802, 0.010116], [6.070472, 3.683967, 1.727471], [6.081232, 6.238353, 1.806494], [3.566499, 1.144028, 1.806494], [6.045266, -1.363633, 1.806494], [3.516619, 6.194144, 1.808284], [7.321458, 4.865325, 3.512362], [4.805882, -0.109802, 3.763607], [9.834516, 5.008405, 3.546612], [4.865731, 4.978283, 3.546612], [2.193471, -0.096198, 3.512362], [3.090578, -0.418287, 12.796801], [7.643547, 5.762432, 12.796801], [4.497397, 1.605502, 12.796801], [3.992934, 5.264733, 12.810398], [6.070472, 3.683967, 13.027043], [4.805882, -0.109802, 10.989249], [6.863582, -1.625304, 11.074358], [3.781307, 6.995245, 11.085481], [5.819561, 5.420038, 11.074358], [2.748183, 1.405699, 11.074358], [4.062839, 5.186166, 9.268037], [6.070472, 3.683967, 9.266714], [3.006099, -0.378991, 9.2804], [7.604251, 5.677954, 9.2804], [4.536693, 1.689981, 9.2804], [5.825493, 5.373857, 7.438507], [7.859453, 3.975449, 7.456641], [4.805882, -0.109802, 7.481724], [6.909762, -1.619372, 7.438507], [3.832775, 6.953346, 7.456641], [7.71743, 5.731688, 5.659691], [4.423514, 1.636246, 5.659691], [3.994925, 5.173488, 5.723111], [6.070472, 3.683967, 5.46698], [3.059834, -0.49217, 5.659691]]}, "relaxed_by_dft_angstrom": {"symbols": ["Cu", "Cu", "Cu", "Cu", "Cu", "Cu", "Cu", "Cu", "Cu", "Cu", "Cu", "Cu", "Cu", "Cu", "Cu", "Cu", "Cu", "Cu", "Cu", "Cu", "Cu", "Cu", "Cu", "Cu", "Cu", "Cu", "Cu", "Cu", "Cu", "Cu", "Cu", "Cu", "Cu", "Cu", "Cu", "Cu", "Cu", "Cu", "Cu", "Cu", "Cu", "Cu", "Cu", "Cu", "Cu", "Cu", "Cu", "Cu", "Cu", "Cu", "Cu", "Cu", "Cu", "Cu", "Cu", "Cu", "Cu", "Cu", "Cu", "Cu", "Cu", "Cu", "Cu", "Cu", "Cu", "Cu", "Cu", "Cu", "Cu", "Cu", "Cu", "Cu", "Cu", "Cu", "Cu", "Cu", "Cu", "Cu", "Cu", "Cu", "Cu", "Cu", "Cu", "Cu", "Cu", "Cu", "Cu", "Cu", "Cu", "Cu", "Cu", "Cu", "Ti", "Cu", "Cu", "Cu", "Cu", "Cu", "Cu", "Cu"], "cell": [[7.587539, -2.52918, 0.0], [2.52918, 7.587539, 0.0], [0.0, 0.0, 18.470154]], "positions": [[7.261509, 2.411144, 14.954006], [2.284936, 2.345825, 14.954006], [2.276703, 4.948557, 14.72361], [9.856008, 5.02211, 14.954006], [7.406998, -0.096553, 14.953074], [8.620672, 3.66482, 16.678596], [3.520272, 3.703114, 16.678596], [6.050735, 1.137263, 16.681104], [1.012113, 1.154788, 16.754246], [8.618799, 1.175808, 16.678596], [9.850222, 4.937948, 0.005726], [7.327125, -0.095369, 0.005913], [7.345671, 2.405358, 0.005726], [2.290722, 2.429987, 0.005726], [2.276703, 4.948557, 0.010727], [1.012113, 1.154788, 1.722904], [8.62456, 1.17303, 1.806164], [8.617895, 3.659059, 1.806164], [3.52305, 3.708875, 1.806164], [6.059327, 1.131841, 1.802888], [2.309027, 2.362781, 3.546828], [2.276703, 4.948557, 3.780426], [4.822709, 2.504091, 3.509074], [7.419775, -0.126629, 3.509074], [7.278465, 2.387053, 3.546828], [8.146975, 2.103225, 12.808754], [2.592855, 3.23129, 12.808754], [9.54809, 4.136644, 12.808754], [6.521221, 0.199338, 12.801025], [1.012113, 1.154788, 13.023505], [2.276703, 4.948557, 10.998112], [4.323636, 3.447151, 11.087146], [6.31774, 1.944153, 11.075024], [8.362835, 0.372445, 11.087146], [7.817309, 3.920784, 11.087146], [6.611864, 0.161259, 9.285519], [1.012113, 1.154788, 9.269873], [8.076784, 2.180689, 9.268443], [2.515391, 3.1611, 9.268443], [9.625554, 4.206835, 9.268443], [8.300966, 0.416851, 7.45744], [2.692973, 1.405983, 7.440067], [2.276703, 4.948557, 7.542112], [4.279229, 3.385281, 7.45744], [6.321667, 2.003107, 7.440067], [2.49826, 3.231944, 5.723762], [9.642684, 4.13599, 5.723762], [6.559636, 0.278687, 5.652878], [1.012113, 1.154788, 5.468516], [8.147629, 2.19782, 5.723762], [2.204766, -0.123051, 14.953074], [7.348311, 4.876621, 14.953074], [4.805882, -0.109802, 14.734805], [4.792633, 2.491314, 14.953074], [4.879435, 4.956791, 14.954006], [3.558817, 1.13505, 16.681104], [6.052948, -1.354655, 16.681104], [3.522146, 6.192127, 16.678596], [6.070472, 3.683967, 16.754246], [6.09021, 6.230671, 16.681104], [4.791449, 2.41144, 0.005913], [4.795273, 4.962577, 0.005726], [2.28464, -0.124235, 0.005913], [7.349496, 4.956494, 0.005913], [4.805882, -0.109802, 0.00849], [6.070472, 3.683967, 1.722904], [6.081618, 6.236094, 1.802888], [3.564239, 1.143642, 1.802888], [6.047525, -1.363247, 1.802888], [3.516385, 6.194904, 1.806164], [7.318236, 4.863844, 3.509074], [4.805882, -0.109802, 3.767368], [9.831918, 5.005154, 3.546828], [4.862479, 4.980881, 3.546828], [2.191989, -0.092976, 3.509074], [3.090544, -0.418942, 12.801025], [7.644203, 5.762398, 12.801025], [4.496742, 1.605536, 12.801025], [3.99397, 5.264709, 12.808754], [6.070472, 3.683967, 13.023505], [4.805882, -0.109802, 10.987012], [6.859838, -1.62166, 11.075024], [3.778109, 6.99549, 11.087146], [5.823205, 5.423781, 11.075024], [2.751927, 1.402055, 11.075024], [4.06416, 5.187245, 9.268443], [6.070472, 3.683967, 9.269873], [2.9999, -0.380864, 9.285519], [7.606124, 5.671755, 9.285519], [4.534821, 1.69618, 9.285519], [5.819277, 5.364827, 7.440067], [7.861715, 3.982653, 7.45744], [4.805882, -0.109802, 7.483478], [6.918792, -1.625587, 7.440067], [3.839979, 6.951084, 7.45744], [7.723552, 5.723983, 5.652878], [4.417393, 1.643951, 5.652878], [3.993316, 5.170115, 5.723762], [6.070472, 3.683967, 5.468516], [3.052129, -0.498292, 5.652878]]}}], "run_times": ["r²SCAN equation of state in the DFT code (1 atoms): 16 s on 16 vCPUs (Intel Xeon).", "vibrations with the learned potential PET-OMat (108 atoms): 66 s on 16 vCPUs (Intel Xeon).", "search for sites, and vibrations, with the learned potential PET-OMat, 4 runs (88 to 108 atoms): 59 to 342 s each on 16 vCPUs (AMD EPYC, Intel Xeon).", "r²SCAN relaxation, 7 runs (88 to 108 atoms): 35 to 2,747 s each on 16 vCPUs (AMD EPYC).", "search for the boundary's structure with the learned potential PET-OMat, 3 runs (88 to 100 atoms): 44 to 54 s each on 16 vCPUs (Intel Xeon).", "r²SCAN relaxation, 7 runs (88 to 100 atoms): 468 to 4,945 s each on 60 vCPUs (AMD EPYC)."]}